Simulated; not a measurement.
{"material": "Co in Rh at 500 K", "family": "solutes at the grain boundaries of liners, plugs and other chip metals", "design": {"metal": "Rh", "solute": "Co", "kelvin": 500}, "subject": "A solute's segregation to high-angle grain boundaries of a metal", "method": "The DFT code: r²SCAN with PAW at 420 eV and Gaussian smearing of 0.2 eV, extrapolated to none, with spin where the host is Co, and a starting spin on solutes that may keep one. One solute lies in a crystal of 96 to 128 atoms, or at one of three high-angle boundaries in a periodic bicrystal of 80 to 112. The learned potential PET-OMat (or PET-MAD, for Ti, and for O and F in Co, Mo and W) picks up to four sites at each, and DFT relaxes them. The boundaries' widths, the harmonic vibrations and the thermal expansion come from such a potential. White and Coghlan's isotherm combines the sites. Each energy is corrected, from DFT's stress, for the strain that the cell would release if the grain could swell or the boundary widen. The boundary's stiffness is the potential's.", "check_against_measurements": {"summary": "No usable free energy of one solute was found measured in any of these metals, so the checks are on others. On fourteen pairs in Cu, Ni, Al, Pt and Nb, the change between two solutes was 0.28 eV off, against 0.46 for predicting no change, and on ten in Fe it was 0.55 against 0.35, mostly since P and S were 1.1 and 0.7 eV too strong, with nearly every large change in the right direction. The measured values were about 0.6 of ours, so the error grows with the strength. Four pairs in hcp metals were checked, which is too few for a verdict. Ca and Y in Mg (−0.37 and −0.25 eV) were near the −0.32 and −0.27 that we derived from single boundaries' profiles (Mouhib 2024, whose own value from the peak is about −0.16, and Robson 2016). Co and Cr in Zr were too strong by 1.2 and 0.5 eV, against tracer diffusion's −0.07 and 0 (Corvalán Moya 2007), and the cause is unchecked. In an as-grown Ru film, which needn't be at equilibrium, one impurity that segregates in our calculation wasn't enriched at the boundaries (Wang and co-workers). Nothing checks the deepest site or the added volume, and the clean boundaries' energies, which the reports print, failed a check against hot metals, by threefold in W and Mo.", "properties": {"free energy of segregation to the boundaries": {"bar": "unchecked", "least_change_taken_as_resolved": "0.7 eV"}}, "failed": {"a clean boundary's energy": "an error in a change of 0.60 in the logarithm, against a bar of 0.30 and 0.50 for predicting no change"}}, "limits": "Three ordered boundaries stand for a polycrystal's. The sites fill independently, so solutes neither attract nor repel one another, beyond their own images 5 to 10 Å away. Whether the solute would dissolve or precipitate isn't tested. A site is set aside if the boundary rebuilds around it and stays so without the solute. In the small cell one grain can slide about 1 Å towards a solute. Such sites are kept, and their number is rough. A solute with no preference comes out near −0.05 eV, since the sites that are counted can make several monolayers. The boundaries in Ti, hcp Co and Au include twins or other boundaries of low energy, since some that are more general rebuild in the potential. r²SCAN in the DFT code gives hcp Co a fault of −75 mJ/m², against a measured 27 (Korner 1983), and magnetises Pd, which is held nonmagnetic here. The causes are unchecked. A solute with spin starts from one state in each cell, and no lower one is sought. In test cells of non-magnetic metals, of which only Cu's had a grain boundary, other starts lowered none by more than 0.13 eV, except Co in Au (0.7 eV). At the twist boundaries of Ti and hcp Co, the k-mesh lacks some of the cell's symmetry along its long axis, which the DFT code may warn of. The effect wasn't measured.", "values": [{"property": "volume that one dissolved atom adds", "value": -1.921, "unit": "Å³"}, {"property": "free energy of segregation to the boundaries", "value": -0.22, "unit": "eV"}, {"property": "segregation energy at the deepest site that was calculated", "value": -0.315, "unit": "eV"}], "free_energy_of_segregation_eV_by_kelvin": {"400": -0.218, "500": -0.22, "600": -0.225, "700": -0.231, "800": -0.239, "900": -0.248}, "report": "Rh is fcc here, with a = 3.800 Å and a bulk modulus of 282 GPa.\nIn the grain, Co (in place of one Rh, 12 neighbours at 2.66 Å and the next at 3.79, +2.2 µB) changes the volume by -1.92 Å³, or -14% of one Rh atom's. The learned potential PET-OMat relaxed that cell, and r²SCAN relaxed it further.\nThe energy to move one Co from the grain to each site, without vibrations, so that a negative one attracts it. The learned potential PET-OMat picked and first relaxed these sites, and r²SCAN in the DFT code relaxed them further wherever its forces asked for that. A site's number names a place in that clean boundary, and is the same for every solute in this metal. Its count can take in other sites that are nearly alike.\n  Σ5(210) tilt, clean 1.48 J/m² at 0 K:\n    -0.31 eV, counted as 12.4 sites/nm² (in place of one Rh, 0.1 Å from site 1, with like sites only 2.37 Å apart, 10 neighbours at 2.33–2.85 Å and the next at 3.59, +2.2 µB)\n    -0.15 eV, counted as 6.2 sites/nm² (in place of one Rh, 0.1 Å from site 4, 12 neighbours at 2.52–2.79 Å and the next at 3.72, +2.2 µB)\n    -0.10 eV, counted as 18.6 sites/nm² (in place of one Rh, 0.0 Å from site 5, with like sites only 2.66 Å apart, 12 neighbours at 2.57–2.72 Å and the next at 3.72, +2.2 µB)\n    +0.03 eV, counted as 6.2 sites/nm² (interstitial, 9 neighbours at 2.30–2.68 Å and the next at 3.07, +2.0 µB)\n  Σ9(221) tilt, clean 1.19 J/m² at 0 K:\n    -0.10 eV, counted as 9.2 sites/nm² (in place of one Rh, 0.0 Å from site 1, with like sites only 2.69 Å apart, 10 neighbours at 2.42–2.68 Å and the next at 3.67, +2.2 µB)\n    -0.08 eV, counted as 18.5 sites/nm² (in place of one Rh, 0.0 Å from site 5, with like sites only 2.69 Å apart, 12 neighbours at 2.60–2.70 Å and the next at 3.75, +2.2 µB)\n    -0.03 eV, counted as 9.2 sites/nm² (in place of one Rh, 0.0 Å from site 2, with like sites only 2.69 Å apart, 10 neighbours at 2.45–2.77 Å and the next at 3.32, +2.2 µB)\n  Σ5(100) twist, clean 1.22 J/m² at 0 K:\n    -0.14 eV, counted as 22.2 sites/nm² (in place of one Rh, 0.1 Å from site 1, with like sites only 2.46 Å apart, 10 neighbours at 2.41–2.77 Å and the next at 3.50, +2.2 µB)\n    -0.09 eV, counted as 22.2 sites/nm² (in place of one Rh, 0.0 Å from site 3, with like sites only 2.67 Å apart, 12 neighbours at 2.59–2.76 Å and the next at 3.76, +2.2 µB)\n    +0.05 eV, counted as 2.8 sites/nm² (in place of one Rh, 0.0 Å from site 4, 12 neighbours at 2.65–2.67 Å and the next at 3.79, +2.2 µB)\nTo the three boundaries together, at 500 K and a quarter of a monolayer, the free energy of segregation is -0.22 eV. It would be -0.22 without the vibrations and thermal expansion, which are the learned potential's, on the structures that it relaxed.\nThe isotherm gives every solute a lone atom's energy, even on neighbouring sites. If only every second one could fill where like sites are marked as close, and no site but those listed, the free energy would be -0.19 eV.", "cells": [{"cell": "clean grain", "k_mesh": [6, 6, 6], "energy_eV": -692849.3279165209, "stress_GPa": [[-0.2297, 0.0, -0.0], [0.0, -0.2297, 0.0], [-0.0, 0.0, -0.2297]], "total_site_moment_bohr_magnetons": 0.0, "start_made_by": "the ideal lattice", "start_angstrom": {"symbols": ["Rh", "Rh", "Rh", "Rh", "Rh", "Rh", "Rh", "Rh", "Rh", "Rh", "Rh", "Rh", "Rh", "Rh", "Rh", "Rh", "Rh", "Rh", "Rh", "Rh", "Rh", "Rh", "Rh", "Rh", "Rh", "Rh", "Rh", "Rh", "Rh", "Rh", "Rh", "Rh", "Rh", "Rh", "Rh", "Rh", "Rh", "Rh", "Rh", "Rh", "Rh", "Rh", "Rh", "Rh", "Rh", "Rh", "Rh", "Rh", "Rh", "Rh", "Rh", "Rh", "Rh", "Rh", "Rh", "Rh", "Rh", "Rh", "Rh", "Rh", "Rh", "Rh", "Rh", "Rh", "Rh", "Rh", "Rh", "Rh", "Rh", "Rh", "Rh", "Rh", "Rh", "Rh", "Rh", "Rh", "Rh", "Rh", "Rh", "Rh", "Rh", "Rh", "Rh", "Rh", "Rh", "Rh", "Rh", "Rh", "Rh", "Rh", "Rh", "Rh", "Rh", "Rh", "Rh", "Rh", "Rh", "Rh", "Rh", "Rh", "Rh", "Rh", "Rh", "Rh", "Rh", "Rh", "Rh", "Rh"], "cell": [[11.3991, 0.0, 0.0], [0.0, 11.3991, 0.0], [0.0, 0.0, 11.3991]], "positions": [[0.0, 0.0, 0.0], [0.0, 1.89985, 1.89985], [1.89985, 0.0, 1.89985], [1.89985, 1.89985, 0.0], [0.0, 0.0, 3.7997], [0.0, 1.89985, 5.69955], [1.89985, 0.0, 5.69955], [1.89985, 1.89985, 3.7997], [0.0, 0.0, 7.5994], [0.0, 1.89985, 9.49925], [1.89985, 0.0, 9.49925], [1.89985, 1.89985, 7.5994], [0.0, 3.7997, 0.0], [0.0, 5.69955, 1.89985], [1.89985, 3.7997, 1.89985], [1.89985, 5.69955, 0.0], [0.0, 3.7997, 3.7997], [0.0, 5.69955, 5.69955], [1.89985, 3.7997, 5.69955], [1.89985, 5.69955, 3.7997], [0.0, 3.7997, 7.5994], [0.0, 5.69955, 9.49925], [1.89985, 3.7997, 9.49925], [1.89985, 5.69955, 7.5994], [0.0, 7.5994, 0.0], [0.0, 9.49925, 1.89985], [1.89985, 7.5994, 1.89985], [1.89985, 9.49925, 0.0], [0.0, 7.5994, 3.7997], [0.0, 9.49925, 5.69955], [1.89985, 7.5994, 5.69955], [1.89985, 9.49925, 3.7997], [0.0, 7.5994, 7.5994], [0.0, 9.49925, 9.49925], [1.89985, 7.5994, 9.49925], [1.89985, 9.49925, 7.5994], [3.7997, 0.0, 0.0], [3.7997, 1.89985, 1.89985], [5.69955, 0.0, 1.89985], [5.69955, 1.89985, 0.0], [3.7997, 0.0, 3.7997], [3.7997, 1.89985, 5.69955], [5.69955, 0.0, 5.69955], [5.69955, 1.89985, 3.7997], [3.7997, 0.0, 7.5994], [3.7997, 1.89985, 9.49925], [5.69955, 0.0, 9.49925], [5.69955, 1.89985, 7.5994], [3.7997, 3.7997, 0.0], [3.7997, 5.69955, 1.89985], [5.69955, 3.7997, 1.89985], [5.69955, 5.69955, 0.0], [3.7997, 3.7997, 3.7997], [3.7997, 5.69955, 5.69955], [5.69955, 3.7997, 5.69955], [5.69955, 5.69955, 3.7997], [3.7997, 3.7997, 7.5994], [3.7997, 5.69955, 9.49925], [5.69955, 3.7997, 9.49925], [5.69955, 5.69955, 7.5994], [3.7997, 7.5994, 0.0], [3.7997, 9.49925, 1.89985], [5.69955, 7.5994, 1.89985], [5.69955, 9.49925, 0.0], [3.7997, 7.5994, 3.7997], [3.7997, 9.49925, 5.69955], [5.69955, 7.5994, 5.69955], [5.69955, 9.49925, 3.7997], [3.7997, 7.5994, 7.5994], [3.7997, 9.49925, 9.49925], [5.69955, 7.5994, 9.49925], [5.69955, 9.49925, 7.5994], [7.5994, 0.0, 0.0], [7.5994, 1.89985, 1.89985], [9.49925, 0.0, 1.89985], [9.49925, 1.89985, 0.0], [7.5994, 0.0, 3.7997], [7.5994, 1.89985, 5.69955], [9.49925, 0.0, 5.69955], [9.49925, 1.89985, 3.7997], [7.5994, 0.0, 7.5994], [7.5994, 1.89985, 9.49925], [9.49925, 0.0, 9.49925], [9.49925, 1.89985, 7.5994], [7.5994, 3.7997, 0.0], [7.5994, 5.69955, 1.89985], [9.49925, 3.7997, 1.89985], [9.49925, 5.69955, 0.0], [7.5994, 3.7997, 3.7997], [7.5994, 5.69955, 5.69955], [9.49925, 3.7997, 5.69955], [9.49925, 5.69955, 3.7997], [7.5994, 3.7997, 7.5994], [7.5994, 5.69955, 9.49925], [9.49925, 3.7997, 9.49925], [9.49925, 5.69955, 7.5994], [7.5994, 7.5994, 0.0], [7.5994, 9.49925, 1.89985], [9.49925, 7.5994, 1.89985], [9.49925, 9.49925, 0.0], [7.5994, 7.5994, 3.7997], [7.5994, 9.49925, 5.69955], [9.49925, 7.5994, 5.69955], [9.49925, 9.49925, 3.7997], [7.5994, 7.5994, 7.5994], [7.5994, 9.49925, 9.49925], [9.49925, 7.5994, 9.49925], [9.49925, 9.49925, 7.5994]]}, "relaxed_by_dft_angstrom": {"symbols": ["Rh", "Rh", "Rh", "Rh", "Rh", "Rh", "Rh", "Rh", "Rh", "Rh", "Rh", "Rh", "Rh", "Rh", "Rh", "Rh", "Rh", "Rh", "Rh", "Rh", "Rh", "Rh", "Rh", "Rh", "Rh", "Rh", "Rh", "Rh", "Rh", "Rh", "Rh", "Rh", "Rh", "Rh", "Rh", "Rh", "Rh", "Rh", "Rh", "Rh", "Rh", "Rh", "Rh", "Rh", "Rh", "Rh", "Rh", "Rh", "Rh", "Rh", "Rh", "Rh", "Rh", "Rh", "Rh", "Rh", "Rh", "Rh", "Rh", "Rh", "Rh", "Rh", "Rh", "Rh", "Rh", "Rh", "Rh", "Rh", "Rh", "Rh", "Rh", "Rh", "Rh", "Rh", "Rh", "Rh", "Rh", "Rh", "Rh", "Rh", "Rh", "Rh", "Rh", "Rh", "Rh", "Rh", "Rh", "Rh", "Rh", "Rh", "Rh", "Rh", "Rh", "Rh", "Rh", "Rh", "Rh", "Rh", "Rh", "Rh", "Rh", "Rh", "Rh", "Rh", "Rh", "Rh", "Rh", "Rh"], "cell": [[11.3991, 0.0, 0.0], [0.0, 11.3991, 0.0], [0.0, 0.0, 11.3991]], "positions": [[-0.0, -0.0, -0.0], [-0.0, 1.89985, 1.89985], [1.89985, -0.0, 1.89985], [1.89985, 1.89985, -0.0], [-0.0, -0.0, 3.7997], [-0.0, 1.89985, 5.69955], [1.89985, -0.0, 5.69955], [1.89985, 1.89985, 3.7997], [-0.0, -0.0, 7.5994], [-0.0, 1.89985, 9.49925], [1.89985, -0.0, 9.49925], [1.89985, 1.89985, 7.5994], [-0.0, 3.7997, -0.0], [-0.0, 5.69955, 1.89985], [1.89985, 3.7997, 1.89985], [1.89985, 5.69955, -0.0], [-0.0, 3.7997, 3.7997], [-0.0, 5.69955, 5.69955], [1.89985, 3.7997, 5.69955], [1.89985, 5.69955, 3.7997], [-0.0, 3.7997, 7.5994], [-0.0, 5.69955, 9.49925], [1.89985, 3.7997, 9.49925], [1.89985, 5.69955, 7.5994], [-0.0, 7.5994, -0.0], [-0.0, 9.49925, 1.89985], [1.89985, 7.5994, 1.89985], [1.89985, 9.49925, -0.0], [-0.0, 7.5994, 3.7997], [-0.0, 9.49925, 5.69955], [1.89985, 7.5994, 5.69955], [1.89985, 9.49925, 3.7997], [-0.0, 7.5994, 7.5994], [-0.0, 9.49925, 9.49925], [1.89985, 7.5994, 9.49925], [1.89985, 9.49925, 7.5994], [3.7997, -0.0, -0.0], [3.7997, 1.89985, 1.89985], [5.69955, -0.0, 1.89985], [5.69955, 1.89985, -0.0], [3.7997, -0.0, 3.7997], [3.7997, 1.89985, 5.69955], [5.69955, -0.0, 5.69955], [5.69955, 1.89985, 3.7997], [3.7997, -0.0, 7.5994], [3.7997, 1.89985, 9.49925], [5.69955, -0.0, 9.49925], [5.69955, 1.89985, 7.5994], [3.7997, 3.7997, -0.0], [3.7997, 5.69955, 1.89985], [5.69955, 3.7997, 1.89985], [5.69955, 5.69955, -0.0], [3.7997, 3.7997, 3.7997], [3.7997, 5.69955, 5.69955], [5.69955, 3.7997, 5.69955], [5.69955, 5.69955, 3.7997], [3.7997, 3.7997, 7.5994], [3.7997, 5.69955, 9.49925], [5.69955, 3.7997, 9.49925], [5.69955, 5.69955, 7.5994], [3.7997, 7.5994, -0.0], [3.7997, 9.49925, 1.89985], [5.69955, 7.5994, 1.89985], [5.69955, 9.49925, -0.0], [3.7997, 7.5994, 3.7997], [3.7997, 9.49925, 5.69955], [5.69955, 7.5994, 5.69955], [5.69955, 9.49925, 3.7997], [3.7997, 7.5994, 7.5994], [3.7997, 9.49925, 9.49925], [5.69955, 7.5994, 9.49925], [5.69955, 9.49925, 7.5994], [7.5994, -0.0, -0.0], [7.5994, 1.89985, 1.89985], [9.49925, -0.0, 1.89985], [9.49925, 1.89985, -0.0], [7.5994, -0.0, 3.7997], [7.5994, 1.89985, 5.69955], [9.49925, -0.0, 5.69955], [9.49925, 1.89985, 3.7997], [7.5994, -0.0, 7.5994], [7.5994, 1.89985, 9.49925], [9.49925, -0.0, 9.49925], [9.49925, 1.89985, 7.5994], [7.5994, 3.7997, -0.0], [7.5994, 5.69955, 1.89985], [9.49925, 3.7997, 1.89985], [9.49925, 5.69955, -0.0], [7.5994, 3.7997, 3.7997], [7.5994, 5.69955, 5.69955], [9.49925, 3.7997, 5.69955], [9.49925, 5.69955, 3.7997], [7.5994, 3.7997, 7.5994], [7.5994, 5.69955, 9.49925], [9.49925, 3.7997, 9.49925], [9.49925, 5.69955, 7.5994], [7.5994, 7.5994, -0.0], [7.5994, 9.49925, 1.89985], [9.49925, 7.5994, 1.89985], [9.49925, 9.49925, -0.0], [7.5994, 7.5994, 3.7997], [7.5994, 9.49925, 5.69955], [9.49925, 7.5994, 5.69955], [9.49925, 9.49925, 3.7997], [7.5994, 7.5994, 7.5994], [7.5994, 9.49925, 9.49925], [9.49925, 7.5994, 9.49925], [9.49925, 9.49925, 7.5994]]}}, {"cell": "grain with one Co", "site": "in place of one Rh, 12 neighbours at 2.66 Å and the next at 3.79, +2.2 µB", "energy_from_the_grain_eV": 0.0, "dft_version": "0.2.0", "k_mesh": [6, 6, 6], "energy_eV": -691565.3842805941, "stress_GPa": [[0.1362, 0.0, -0.0], [0.0, 0.1362, -0.0], [-0.0, -0.0, 0.1362]], "total_site_moment_bohr_magnetons": 3.72, "start_made_by": "relaxation in the learned potential PET-OMat", "start_angstrom": {"symbols": ["Co", "Rh", "Rh", "Rh", "Rh", "Rh", "Rh", "Rh", "Rh", "Rh", "Rh", "Rh", "Rh", "Rh", "Rh", "Rh", "Rh", "Rh", "Rh", "Rh", "Rh", "Rh", "Rh", "Rh", "Rh", "Rh", "Rh", "Rh", "Rh", "Rh", "Rh", "Rh", "Rh", "Rh", "Rh", "Rh", "Rh", "Rh", "Rh", "Rh", "Rh", "Rh", "Rh", "Rh", "Rh", "Rh", "Rh", "Rh", "Rh", "Rh", "Rh", "Rh", "Rh", "Rh", "Rh", "Rh", "Rh", "Rh", "Rh", "Rh", "Rh", "Rh", "Rh", "Rh", "Rh", "Rh", "Rh", "Rh", "Rh", "Rh", "Rh", "Rh", "Rh", "Rh", "Rh", "Rh", "Rh", "Rh", "Rh", "Rh", "Rh", "Rh", "Rh", "Rh", "Rh", "Rh", "Rh", "Rh", "Rh", "Rh", "Rh", "Rh", "Rh", "Rh", "Rh", "Rh", "Rh", "Rh", "Rh", "Rh", "Rh", "Rh", "Rh", "Rh", "Rh", "Rh", "Rh", "Rh"], "cell": [[11.3991, 0.0, 0.0], [0.0, 11.3991, 0.0], [0.0, 0.0, 11.3991]], "positions": [[0.001142, 0.002503, 0.005775], [0.001142, 1.884678, 1.88795], [1.883317, 0.002503, 1.88795], [1.883317, 1.884678, 0.005775], [0.001142, 0.002503, 3.80253], [0.001142, 1.901631, 5.705325], [1.90027, 0.002503, 5.705325], [1.899435, 1.900797, 3.801682], [0.001142, 0.002503, 7.608121], [0.001142, 1.884678, 9.5227], [1.883317, 0.002503, 9.5227], [1.899435, 1.900797, 7.608968], [0.001142, 3.799258, 0.005775], [0.001142, 5.702053, 1.904903], [1.899435, 3.79841, 1.904069], [1.90027, 5.702053, 0.005775], [0.001142, 3.801332, 3.804604], [0.001142, 5.702053, 5.705325], [1.901821, 3.801916, 5.705325], [1.901821, 5.702053, 3.805187], [0.001142, 3.801332, 7.606046], [0.001142, 5.702053, 9.505747], [1.899435, 3.79841, 9.506582], [1.901821, 5.702053, 7.605463], [0.001142, 7.604849, 0.005775], [0.001142, 9.519428, 1.88795], [1.899435, 7.605697, 1.904069], [1.883317, 9.519428, 0.005775], [0.001142, 7.602774, 3.804604], [0.001142, 9.502475, 5.705325], [1.901821, 7.602191, 5.705325], [1.899435, 9.50331, 3.801682], [0.001142, 7.602774, 7.606046], [0.001142, 9.519428, 9.5227], [1.899435, 7.605697, 9.506582], [1.899435, 9.50331, 7.608968], [3.797896, 0.002503, 0.005775], [3.797048, 1.900797, 1.904069], [5.700692, 0.002503, 1.904903], [5.700692, 1.901631, 0.005775], [3.79997, 0.002503, 3.804604], [3.800554, 1.903182, 5.705325], [5.700692, 0.002503, 5.705325], [5.700692, 1.903182, 3.805187], [3.79997, 0.002503, 7.606046], [3.797048, 1.900797, 9.506582], [5.700692, 0.002503, 9.505747], [5.700692, 1.903182, 7.605463], [3.79997, 3.801332, 0.005775], [3.800554, 5.702053, 1.906454], [5.700692, 3.801916, 1.906454], [5.700692, 5.702053, 0.005775], [3.799552, 3.800914, 3.804186], [3.801378, 5.702053, 5.705325], [5.700692, 3.80274, 5.705325], [5.700692, 5.702053, 3.806011], [3.799552, 3.800914, 7.606465], [3.800554, 5.702053, 9.504196], [5.700692, 3.801916, 9.504196], [5.700692, 5.702053, 7.604639], [3.79997, 7.602774, 0.005775], [3.797048, 9.50331, 1.904069], [5.700692, 7.602191, 1.906454], [5.700692, 9.502475, 0.005775], [3.799552, 7.603193, 3.804186], [3.800554, 9.500924, 5.705325], [5.700692, 7.601367, 5.705325], [5.700692, 9.500924, 3.805187], [3.799552, 7.603193, 7.606465], [3.797048, 9.50331, 9.506582], [5.700692, 7.602191, 9.504196], [5.700692, 9.500924, 7.605463], [7.603487, 0.002503, 0.005775], [7.604335, 1.900797, 1.904069], [9.518067, 0.002503, 1.88795], [9.518067, 1.884678, 0.005775], [7.601413, 0.002503, 3.804604], [7.600829, 1.903182, 5.705325], [9.501114, 0.002503, 5.705325], [9.501948, 1.900797, 3.801682], [7.601413, 0.002503, 7.606046], [7.604335, 1.900797, 9.506582], [9.518067, 0.002503, 9.5227], [9.501948, 1.900797, 7.608968], [7.601413, 3.801332, 0.005775], [7.600829, 5.702053, 1.906454], [9.501948, 3.79841, 1.904069], [9.501114, 5.702053, 0.005775], [7.601831, 3.800914, 3.804186], [7.600005, 5.702053, 5.705325], [9.499562, 3.801916, 5.705325], [9.499562, 5.702053, 3.805187], [7.601831, 3.800914, 7.606465], [7.600829, 5.702053, 9.504196], [9.501948, 3.79841, 9.506582], [9.499562, 5.702053, 7.605463], [7.601413, 7.602774, 0.005775], [7.604335, 9.50331, 1.904069], [9.501948, 7.605697, 1.904069], [9.518067, 9.519428, 0.005775], [7.601831, 7.603193, 3.804186], [7.600829, 9.500924, 5.705325], [9.499562, 7.602191, 5.705325], [9.501948, 9.50331, 3.801682], [7.601831, 7.603193, 7.606465], [7.604335, 9.50331, 9.506582], [9.501948, 7.605697, 9.506582], [9.501948, 9.50331, 7.608968]]}, "relaxed_by_dft_angstrom": {"symbols": ["Co", "Rh", "Rh", "Rh", "Rh", "Rh", "Rh", "Rh", "Rh", "Rh", "Rh", "Rh", "Rh", "Rh", "Rh", "Rh", "Rh", "Rh", "Rh", "Rh", "Rh", "Rh", "Rh", "Rh", "Rh", "Rh", "Rh", "Rh", "Rh", "Rh", "Rh", "Rh", "Rh", "Rh", "Rh", "Rh", "Rh", "Rh", "Rh", "Rh", "Rh", "Rh", "Rh", "Rh", "Rh", "Rh", "Rh", "Rh", "Rh", "Rh", "Rh", "Rh", "Rh", "Rh", "Rh", "Rh", "Rh", "Rh", "Rh", "Rh", "Rh", "Rh", "Rh", "Rh", "Rh", "Rh", "Rh", "Rh", "Rh", "Rh", "Rh", "Rh", "Rh", "Rh", "Rh", "Rh", "Rh", "Rh", "Rh", "Rh", "Rh", "Rh", "Rh", "Rh", "Rh", "Rh", "Rh", "Rh", "Rh", "Rh", "Rh", "Rh", "Rh", "Rh", "Rh", "Rh", "Rh", "Rh", "Rh", "Rh", "Rh", "Rh", "Rh", "Rh", "Rh", "Rh", "Rh", "Rh"], "cell": [[11.3991, 0.0, 0.0], [0.0, 11.3991, 0.0], [0.0, 0.0, 11.3991]], "positions": [[0.001142, 0.002503, 0.005775], [0.001142, 1.88689, 1.890162], [1.885529, 0.002503, 1.890162], [1.885529, 1.88689, 0.005775], [0.001142, 0.002503, 3.799158], [0.001142, 1.90174, 5.705325], [1.900379, 0.002503, 5.705325], [1.899876, 1.901238, 3.801704], [0.001142, 0.002503, 7.611492], [0.001142, 1.88689, 9.520488], [1.885529, 0.002503, 9.520488], [1.899876, 1.901238, 7.608946], [0.001142, 3.795886, 0.005775], [0.001142, 5.702053, 1.905012], [1.899876, 3.798432, 1.904509], [1.900379, 5.702053, 0.005775], [0.001142, 3.805232, 3.808504], [0.001142, 5.702053, 5.705325], [1.902254, 3.801762, 5.705325], [1.902254, 5.702053, 3.805033], [0.001142, 3.805232, 7.602147], [0.001142, 5.702053, 9.505638], [1.899876, 3.798432, 9.506141], [1.902254, 5.702053, 7.605617], [0.001142, 7.608221, 0.005775], [0.001142, 9.517216, 1.890162], [1.899876, 7.605674, 1.904509], [1.885529, 9.517216, 0.005775], [0.001142, 7.598875, 3.808504], [0.001142, 9.502366, 5.705325], [1.902254, 7.602345, 5.705325], [1.899876, 9.502869, 3.801704], [0.001142, 7.598875, 7.602147], [0.001142, 9.517216, 9.520488], [1.899876, 7.605674, 9.506141], [1.899876, 9.502869, 7.608946], [3.794524, 0.002503, 0.005775], [3.797071, 1.901238, 1.904509], [5.700692, 0.002503, 1.905012], [5.700692, 1.90174, 0.005775], [3.80387, 0.002503, 3.808504], [3.8004, 1.903615, 5.705325], [5.700692, 0.002503, 5.705325], [5.700692, 1.903615, 3.805033], [3.80387, 0.002503, 7.602147], [3.797071, 1.901238, 9.506141], [5.700692, 0.002503, 9.505638], [5.700692, 1.903615, 7.605617], [3.80387, 3.805232, 0.005775], [3.8004, 5.702053, 1.906887], [5.700692, 3.801762, 1.906887], [5.700692, 5.702053, 0.005775], [3.799187, 3.800549, 3.803821], [3.801353, 5.702053, 5.705325], [5.700692, 3.802715, 5.705325], [5.700692, 5.702053, 3.805987], [3.799187, 3.800549, 7.60683], [3.8004, 5.702053, 9.503763], [5.700692, 3.801762, 9.503763], [5.700692, 5.702053, 7.604664], [3.80387, 7.598875, 0.005775], [3.797071, 9.502869, 1.904509], [5.700692, 7.602345, 1.906887], [5.700692, 9.502366, 0.005775], [3.799187, 7.603558, 3.803821], [3.8004, 9.500491, 5.705325], [5.700692, 7.601392, 5.705325], [5.700692, 9.500491, 3.805033], [3.799187, 7.603558, 7.60683], [3.797071, 9.502869, 9.506141], [5.700692, 7.602345, 9.503763], [5.700692, 9.500491, 7.605617], [7.606859, 0.002503, 0.005775], [7.604313, 1.901238, 1.904509], [9.515855, 0.002503, 1.890162], [9.515855, 1.88689, 0.005775], [7.597513, 0.002503, 3.808504], [7.600983, 1.903615, 5.705325], [9.501005, 0.002503, 5.705325], [9.501507, 1.901238, 3.801704], [7.597513, 0.002503, 7.602147], [7.604313, 1.901238, 9.506141], [9.515855, 0.002503, 9.520488], [9.501507, 1.901238, 7.608946], [7.597513, 3.805232, 0.005775], [7.600983, 5.702053, 1.906887], [9.501507, 3.798432, 1.904509], [9.501005, 5.702053, 0.005775], [7.602196, 3.800549, 3.803821], [7.60003, 5.702053, 5.705325], [9.49913, 3.801762, 5.705325], [9.49913, 5.702053, 3.805033], [7.602196, 3.800549, 7.60683], [7.600983, 5.702053, 9.503763], [9.501507, 3.798432, 9.506141], [9.49913, 5.702053, 7.605617], [7.597513, 7.598875, 0.005775], [7.604313, 9.502869, 1.904509], [9.501507, 7.605674, 1.904509], [9.515855, 9.517216, 0.005775], [7.602196, 7.603558, 3.803821], [7.600983, 9.500491, 5.705325], [9.49913, 7.602345, 5.705325], [9.501507, 9.502869, 3.801704], [7.602196, 7.603558, 7.60683], [7.604313, 9.502869, 9.506141], [9.501507, 7.605674, 9.506141], [9.501507, 9.502869, 7.608946]]}}, {"cell": "clean Σ5(210) tilt boundary", "k_mesh": [4, 4, 2], "energy_eV": -564531.9694971903, "stress_GPa": [[2.7026, -0.0021, 0.0071], [-0.0021, 3.1722, 0.1587], [0.0071, 0.1587, -0.5658]], "total_site_moment_bohr_magnetons": 0.0, "start_made_by": "relaxation in the learned potential PET-OMat", "start_angstrom": {"symbols": ["Rh", "Rh", "Rh", "Rh", "Rh", "Rh", "Rh", "Rh", "Rh", "Rh", "Rh", "Rh", "Rh", "Rh", "Rh", "Rh", "Rh", "Rh", "Rh", "Rh", "Rh", "Rh", "Rh", "Rh", "Rh", "Rh", "Rh", "Rh", "Rh", "Rh", "Rh", "Rh", "Rh", "Rh", "Rh", "Rh", "Rh", "Rh", "Rh", "Rh", "Rh", "Rh", "Rh", "Rh", "Rh", "Rh", "Rh", "Rh", "Rh", "Rh", "Rh", "Rh", "Rh", "Rh", "Rh", "Rh", "Rh", "Rh", "Rh", "Rh", "Rh", "Rh", "Rh", "Rh", "Rh", "Rh", "Rh", "Rh", "Rh", "Rh", "Rh", "Rh", "Rh", "Rh", "Rh", "Rh", "Rh", "Rh", "Rh", "Rh", "Rh", "Rh", "Rh", "Rh", "Rh", "Rh", "Rh", "Rh"], "cell": [[7.5994, 0.0, 0.0], [0.0, 8.496387, -0.0], [1.89985, 0.849639, 19.427952]], "positions": [[7.596911, 0.836506, 15.005157], [1.896369, 2.531126, 16.192965], [7.596736, 4.255372, 16.850908], [7.596202, 1.684321, 17.705224], [1.896916, 3.423591, 18.623136], [9.496201, 0.852896, 19.439225], [1.896686, 1.680757, 0.827361], [3.796801, 3.420027, 1.745274], [3.796267, 0.848975, 2.59959], [1.897233, 2.573221, 3.257532], [1.896242, 8.516035, 4.44534], [1.897138, 2.530826, 13.818688], [3.796963, 4.25387, 13.189652], [7.596602, 1.695828, 12.287103], [1.897002, 3.428411, 11.379844], [1.896753, 0.853775, 10.612865], [7.596351, 2.552174, 9.725249], [1.896849, 4.250572, 8.837632], [1.896601, 1.675936, 8.070653], [3.7964, 3.408519, 7.163394], [7.59604, 0.850477, 6.260846], [1.896464, 2.573521, 5.631809], [1.897361, 5.0847, 15.005157], [3.796219, 6.77932, 16.192965], [1.897186, 8.503566, 16.850908], [1.896652, 5.932514, 17.705224], [3.796766, 7.671784, 18.623136], [3.796651, 5.10109, 19.439225], [3.796536, 5.928951, 0.827361], [5.696651, 7.668221, 1.745274], [5.696117, 5.097169, 2.59959], [3.797083, 6.821415, 3.257532], [3.796092, 4.267841, 4.44534], [3.796988, 6.77902, 13.818688], [5.696813, 8.502064, 13.189652], [1.897052, 5.944022, 12.287103], [3.796852, 7.676605, 11.379844], [3.796603, 5.101969, 10.612865], [1.896801, 6.800368, 9.725249], [3.796699, 8.498766, 8.837632], [3.796451, 5.92413, 8.070653], [5.69625, 7.656713, 7.163394], [1.89649, 5.098671, 6.260846], [3.796314, 6.821715, 5.631809], [3.797211, 0.836506, 15.005157], [5.696069, 2.531126, 16.192965], [3.797036, 4.255372, 16.850908], [3.796502, 1.684321, 17.705224], [5.696616, 3.423591, 18.623136], [5.696501, 0.852896, 19.439225], [5.696386, 1.680757, 0.827361], [7.596501, 3.420027, 1.745274], [7.595967, 0.848975, 2.59959], [5.696933, 2.573221, 3.257532], [5.695942, 8.516035, 4.44534], [5.696838, 2.530826, 13.818688], [7.596663, 4.25387, 13.189652], [3.796902, 1.695828, 12.287103], [5.696702, 3.428411, 11.379844], [5.696453, 0.853775, 10.612865], [3.796651, 2.552174, 9.725249], [5.696549, 4.250572, 8.837632], [5.696301, 1.675936, 8.070653], [7.5961, 3.408519, 7.163394], [3.79634, 0.850477, 6.260846], [5.696164, 2.573521, 5.631809], [5.697061, 5.0847, 15.005157], [7.595919, 6.77932, 16.192965], [5.696886, 8.503566, 16.850908], [5.696352, 5.932514, 17.705224], [7.596466, 7.671784, 18.623136], [7.596351, 5.10109, 19.439225], [7.596236, 5.928951, 0.827361], [1.896951, 7.668221, 1.745274], [1.896417, 5.097169, 2.59959], [7.596783, 6.821415, 3.257532], [7.595792, 4.267841, 4.44534], [7.596688, 6.77902, 13.818688], [1.897113, 8.502064, 13.189652], [5.696752, 5.944022, 12.287103], [7.596552, 7.676605, 11.379844], [7.596303, 5.101969, 10.612865], [5.696501, 6.800368, 9.725249], [7.596399, 8.498766, 8.837632], [7.596151, 5.92413, 8.070653], [1.89655, 7.656713, 7.163394], [5.69619, 5.098671, 6.260846], [7.596014, 6.821715, 5.631809]]}, "relaxed_by_dft_angstrom": {"symbols": ["Rh", "Rh", "Rh", "Rh", "Rh", "Rh", "Rh", "Rh", "Rh", "Rh", "Rh", "Rh", "Rh", "Rh", "Rh", "Rh", "Rh", "Rh", "Rh", "Rh", "Rh", "Rh", "Rh", "Rh", "Rh", "Rh", "Rh", "Rh", "Rh", "Rh", "Rh", "Rh", "Rh", "Rh", "Rh", "Rh", "Rh", "Rh", "Rh", "Rh", "Rh", "Rh", "Rh", "Rh", "Rh", "Rh", "Rh", "Rh", "Rh", "Rh", "Rh", "Rh", "Rh", "Rh", "Rh", "Rh", "Rh", "Rh", "Rh", "Rh", "Rh", "Rh", "Rh", "Rh", "Rh", "Rh", "Rh", "Rh", "Rh", "Rh", "Rh", "Rh", "Rh", "Rh", "Rh", "Rh", "Rh", "Rh", "Rh", "Rh", "Rh", "Rh", "Rh", "Rh", "Rh", "Rh", "Rh", "Rh"], "cell": [[7.5994, 0.0, 0.0], [0.0, 8.496387, 0.0], [1.89985, 0.849639, 19.427952]], "positions": [[7.595962, 0.841296, 15.005958], [1.896758, 2.525566, 16.189626], [7.596158, 4.248913, 16.848943], [7.596286, 1.689015, 17.716174], [1.896842, 3.413995, 18.619415], [9.496201, 0.852897, 19.439225], [1.896761, 1.690352, 0.831082], [3.796716, 3.415333, 1.734323], [3.796845, 0.855435, 2.601555], [1.896845, 2.578782, 3.260871], [1.89719, 8.511245, 4.444539], [1.896626, 2.529513, 13.820144], [3.796508, 4.249525, 13.188499], [7.596105, 1.703137, 12.272318], [1.896562, 3.425291, 11.381947], [1.896592, 0.853884, 10.609467], [7.596351, 2.552174, 9.725249], [1.89701, 4.250464, 8.84103], [1.89704, 1.679057, 8.068551], [3.796898, 3.40121, 7.178179], [7.596494, 0.854823, 6.261998], [1.896976, 2.574835, 5.630353], [1.896412, 5.08949, 15.005958], [3.796608, 6.773759, 16.189626], [1.896608, 8.497106, 16.848943], [1.896736, 5.937208, 17.716174], [3.796692, 7.662189, 18.619415], [3.796651, 5.10109, 19.439225], [3.796611, 5.938546, 0.831082], [5.696566, 7.663527, 1.734323], [5.696695, 5.103628, 2.601555], [3.796695, 6.826975, 3.260871], [3.79704, 4.263051, 4.444539], [3.796476, 6.777706, 13.820144], [5.696358, 8.497718, 13.188499], [1.896555, 5.951331, 12.272318], [3.796412, 7.673484, 11.381947], [3.796442, 5.102077, 10.609467], [1.896801, 6.800367, 9.725249], [3.79686, 8.498657, 8.84103], [3.79689, 5.92725, 8.068551], [5.696748, 7.649404, 7.178179], [1.896944, 5.103017, 6.261998], [3.796826, 6.823028, 5.630353], [3.796262, 0.841296, 15.005958], [5.696458, 2.525566, 16.189626], [3.796458, 4.248913, 16.848943], [3.796586, 1.689015, 17.716174], [5.696542, 3.413995, 18.619415], [5.696501, 0.852897, 19.439225], [5.696461, 1.690352, 0.831082], [7.596416, 3.415333, 1.734323], [7.596545, 0.855435, 2.601555], [5.696545, 2.578782, 3.260871], [5.69689, 8.511245, 4.444539], [5.696326, 2.529513, 13.820144], [7.596208, 4.249525, 13.188499], [3.796405, 1.703137, 12.272318], [5.696262, 3.425291, 11.381947], [5.696292, 0.853884, 10.609467], [3.796651, 2.552174, 9.725249], [5.69671, 4.250464, 8.84103], [5.69674, 1.679057, 8.068551], [7.596598, 3.40121, 7.178179], [3.796794, 0.854823, 6.261998], [5.696676, 2.574835, 5.630353], [5.696112, 5.08949, 15.005958], [7.596308, 6.773759, 16.189626], [5.696308, 8.497106, 16.848943], [5.696436, 5.937208, 17.716174], [7.596392, 7.662189, 18.619415], [7.596351, 5.10109, 19.439225], [7.596311, 5.938546, 0.831082], [1.896866, 7.663527, 1.734323], [1.896995, 5.103628, 2.601555], [7.596395, 6.826975, 3.260871], [7.59674, 4.263051, 4.444539], [7.596176, 6.777706, 13.820144], [1.896658, 8.497718, 13.188499], [5.696255, 5.951331, 12.272318], [7.596112, 7.673484, 11.381947], [7.596142, 5.102077, 10.609467], [5.696501, 6.800367, 9.725249], [7.59656, 8.498657, 8.84103], [7.59659, 5.92725, 8.068551], [1.897048, 7.649404, 7.178179], [5.696644, 5.103017, 6.261998], [7.596526, 6.823028, 5.630353]]}}, {"cell": "Σ5(210) tilt boundary with one Co", "site": "in place of one Rh, 0.1 Å from site 1, with like sites only 2.37 Å apart, 10 neighbours at 2.33–2.85 Å and the next at 3.59, +2.2 µB", "energy_from_the_grain_eV": -0.315, "dft_version": "0.2.0", "k_mesh": [4, 4, 2], "energy_eV": -563248.3316791742, "stress_GPa": [[3.0608, -0.0025, 0.003], [-0.0025, 3.4969, 0.1755], [0.003, 0.1755, 0.4848]], "total_site_moment_bohr_magnetons": 4.01, "start_made_by": "relaxation in the learned potential PET-OMat", "start_angstrom": {"symbols": ["Rh", "Rh", "Rh", "Rh", "Rh", "Rh", "Rh", "Rh", "Rh", "Rh", "Rh", "Rh", "Rh", "Rh", "Rh", "Rh", "Rh", "Rh", "Rh", "Rh", "Rh", "Rh", "Rh", "Rh", "Rh", "Rh", "Rh", "Rh", "Rh", "Rh", "Rh", "Rh", "Rh", "Rh", "Rh", "Rh", "Rh", "Rh", "Rh", "Rh", "Rh", "Rh", "Rh", "Rh", "Rh", "Rh", "Rh", "Rh", "Rh", "Rh", "Rh", "Rh", "Rh", "Rh", "Rh", "Rh", "Rh", "Rh", "Rh", "Rh", "Rh", "Rh", "Rh", "Rh", "Rh", "Rh", "Rh", "Rh", "Rh", "Rh", "Rh", "Rh", "Rh", "Rh", "Rh", "Co", "Rh", "Rh", "Rh", "Rh", "Rh", "Rh", "Rh", "Rh", "Rh", "Rh", "Rh", "Rh"], "cell": [[7.5994, 0.0, 0.0], [0.0, 8.496387, 0.0], [1.89985, 0.849639, 19.427952]], "positions": [[7.596593, 0.846157, 15.011994], [1.897294, 2.555359, 16.201465], [7.596387, 4.278975, 16.865874], [7.593518, 1.716972, 17.737666], [1.897588, 3.444308, 18.637235], [9.496832, 0.885268, 19.462684], [1.899085, 1.719528, 0.851907], [3.797778, 3.44626, 1.752548], [3.797348, 0.878473, 2.611443], [1.895691, 2.613146, 3.268345], [1.883711, 8.501721, 4.44025], [1.895331, 2.509916, 13.826281], [3.795433, 4.235058, 13.194981], [7.59612, 1.685998, 12.274456], [1.895153, 3.406735, 11.385372], [1.89718, 0.833376, 10.610354], [7.595532, 2.53192, 9.724507], [1.895536, 4.230892, 8.83783], [1.897305, 1.655501, 8.068459], [3.796746, 3.379502, 7.178523], [7.596011, 0.828165, 6.253013], [1.896384, 2.546215, 5.631062], [1.895467, 5.095924, 15.016826], [3.796157, 6.808454, 16.19936], [1.897275, 8.526107, 16.870786], [1.897613, 5.968488, 17.736286], [3.794115, 7.690725, 18.643054], [3.796124, 5.136836, 19.457363], [3.797106, 5.970699, 0.852276], [5.717579, 7.683495, 1.781267], [5.71775, 5.147471, 2.630762], [3.79718, 6.860293, 3.267827], [3.796539, 4.262765, 4.449433], [3.796276, 6.756526, 13.825428], [5.695478, 8.483212, 13.193532], [1.895792, 5.934988, 12.274467], [3.795731, 7.653234, 11.384154], [3.795737, 5.082721, 10.611684], [1.895086, 6.781333, 9.720087], [3.796325, 8.472811, 8.83497], [3.796187, 5.904574, 8.068769], [5.705433, 7.626571, 7.158826], [1.89098, 5.083111, 6.252094], [3.796272, 6.790137, 5.631217], [3.794689, 0.846612, 15.013002], [5.697051, 2.559007, 16.197498], [3.797589, 4.279118, 16.865403], [3.800944, 1.716991, 17.737496], [5.69711, 3.447104, 18.633377], [5.697152, 0.884638, 19.445945], [5.695501, 1.71994, 0.85192], [7.597197, 3.448466, 1.750481], [7.597111, 0.863269, 2.627044], [5.698739, 2.613066, 3.268445], [5.709599, 8.500725, 4.438792], [5.69647, 2.509537, 13.824715], [7.596279, 4.236348, 13.188665], [3.795838, 1.686481, 12.276103], [5.696253, 3.406837, 11.384671], [5.694388, 0.833528, 10.610417], [3.795814, 2.53228, 9.726378], [5.69709, 4.230976, 8.837488], [5.695108, 1.655388, 8.068299], [7.596485, 3.381021, 7.177494], [3.796545, 0.831016, 6.257178], [5.696472, 2.546271, 5.631175], [5.696066, 5.095691, 15.009403], [7.598063, 6.808042, 16.199351], [5.697081, 8.524291, 16.859646], [5.697227, 5.970592, 17.734889], [7.600064, 7.690714, 18.642622], [7.59848, 5.136688, 19.457248], [7.596739, 5.980714, 0.879397], [1.876247, 7.683122, 1.782648], [1.87744, 5.14704, 2.630426], [7.595329, 6.859688, 3.228933], [7.596431, 4.277469, 4.435916], [7.595322, 6.757261, 13.82516], [1.896524, 8.483196, 13.193773], [5.696547, 5.934974, 12.273801], [7.595307, 7.653619, 11.383367], [7.595704, 5.085357, 10.599102], [5.696545, 6.781322, 9.719686], [7.595928, 8.475504, 8.835443], [7.596082, 5.914741, 8.045284], [1.888085, 7.626606, 7.159351], [5.701896, 5.083245, 6.251709], [7.596116, 6.799039, 5.541179]]}, "relaxed_by_dft_angstrom": {"symbols": ["Rh", "Rh", "Rh", "Rh", "Rh", "Rh", "Rh", "Rh", "Rh", "Rh", "Rh", "Rh", "Rh", "Rh", "Rh", "Rh", "Rh", "Rh", "Rh", "Rh", "Rh", "Rh", "Rh", "Rh", "Rh", "Rh", "Rh", "Rh", "Rh", "Rh", "Rh", "Rh", "Rh", "Rh", "Rh", "Rh", "Rh", "Rh", "Rh", "Rh", "Rh", "Rh", "Rh", "Rh", "Rh", "Rh", "Rh", "Rh", "Rh", "Rh", "Rh", "Rh", "Rh", "Rh", "Rh", "Rh", "Rh", "Rh", "Rh", "Rh", "Rh", "Rh", "Rh", "Rh", "Rh", "Rh", "Rh", "Rh", "Rh", "Rh", "Rh", "Rh", "Rh", "Rh", "Rh", "Co", "Rh", "Rh", "Rh", "Rh", "Rh", "Rh", "Rh", "Rh", "Rh", "Rh", "Rh", "Rh"], "cell": [[7.5994, 0.0, 0.0], [0.0, 8.496387, 0.0], [1.89985, 0.849639, 19.427952]], "positions": [[7.599688, 0.847249, 15.01109], [1.897108, 2.554624, 16.203972], [7.593753, 4.278444, 16.865666], [7.593351, 1.714584, 17.737803], [1.897232, 3.449221, 18.637522], [9.496379, 0.882355, 19.470122], [1.898149, 1.719885, 0.850138], [3.796805, 3.440567, 1.750498], [3.797157, 0.873304, 2.614131], [1.896426, 2.612403, 3.267522], [1.897455, 8.518748, 4.447027], [1.895552, 2.510138, 13.827057], [3.795834, 4.234111, 13.193438], [7.596042, 1.683609, 12.277817], [1.896127, 3.40568, 11.384009], [1.897701, 0.832174, 10.610655], [7.595948, 2.532164, 9.72491], [1.894986, 4.230487, 8.835339], [1.897791, 1.654022, 8.070122], [3.796576, 3.379637, 7.179099], [7.596374, 0.829696, 6.253223], [1.896668, 2.547966, 5.633116], [1.895288, 5.09342, 15.016998], [3.797606, 6.809544, 16.198144], [1.896939, 8.525498, 16.87238], [1.897172, 5.964897, 17.724184], [3.793571, 7.691054, 18.644127], [3.795696, 5.135706, 19.458211], [3.796794, 5.969536, 0.85172], [5.719545, 7.687866, 1.787798], [5.709934, 5.141767, 2.631348], [3.796988, 6.859088, 3.267472], [3.796923, 4.266836, 4.452393], [3.796455, 6.755709, 13.825532], [5.695805, 8.482689, 13.194332], [1.895975, 5.9337, 12.276654], [3.79625, 7.651871, 11.384921], [3.795821, 5.082111, 10.611668], [1.895804, 6.78077, 9.717899], [3.796589, 8.472212, 8.836008], [3.796582, 5.902812, 8.070436], [5.704933, 7.629578, 7.154855], [1.891726, 5.083463, 6.246395], [3.796617, 6.785715, 5.632324], [3.792473, 0.847275, 15.012206], [5.696903, 2.555799, 16.197292], [3.799373, 4.278421, 16.864961], [3.799945, 1.714618, 17.73809], [5.696553, 3.4487, 18.631699], [5.6968, 0.883314, 19.443105], [5.695457, 1.72008, 0.849805], [7.596621, 3.459182, 1.750912], [7.596518, 0.870698, 2.632798], [5.697236, 2.612531, 3.267484], [5.696475, 8.518749, 4.447333], [5.696375, 2.510611, 13.825598], [7.596376, 4.235449, 13.187294], [3.795915, 1.684385, 12.27953], [5.696172, 3.406058, 11.38347], [5.694624, 0.832232, 10.611411], [3.796431, 2.53176, 9.727516], [5.698125, 4.230643, 8.835286], [5.695308, 1.654057, 8.070275], [7.596288, 3.38416, 7.175964], [3.796616, 0.830736, 6.259651], [5.696593, 2.547727, 5.632978], [5.697383, 5.095401, 15.00583], [7.595874, 6.809254, 16.198246], [5.69666, 8.522217, 16.856979], [5.696484, 5.974174, 17.737039], [7.599834, 7.691008, 18.643844], [7.597773, 5.135721, 19.458088], [7.596484, 5.97304, 0.865656], [1.874383, 7.687968, 1.78808], [1.883951, 5.141806, 2.631499], [7.596726, 6.849143, 3.217285], [7.596756, 4.275922, 4.436973], [7.595366, 6.756857, 13.824483], [1.89669, 8.482203, 13.192788], [5.696256, 5.933902, 12.275362], [7.595849, 7.652639, 11.382468], [7.596145, 5.083777, 10.600816], [5.696889, 6.780556, 9.717627], [7.596112, 8.475387, 8.835089], [7.59627, 5.912601, 8.047251], [1.888283, 7.629468, 7.154976], [5.701603, 5.083444, 6.246042], [7.596344, 6.806871, 5.545882]]}}, {"cell": "Σ5(210) tilt boundary with one Co", "site": "in place of one Rh, 0.1 Å from site 4, 12 neighbours at 2.52–2.79 Å and the next at 3.72, +2.2 µB", "energy_from_the_grain_eV": -0.147, "dft_version": "0.2.0", "k_mesh": [4, 4, 2], "energy_eV": -563248.1722274281, "stress_GPa": [[3.16, -0.002, 0.0025], [-0.002, 3.486, 0.0999], [0.0025, 0.0999, -0.0555]], "total_site_moment_bohr_magnetons": 3.97, "start_made_by": "relaxation in the learned potential PET-OMat", "start_angstrom": {"symbols": ["Rh", "Rh", "Rh", "Rh", "Rh", "Rh", "Rh", "Rh", "Rh", "Rh", "Rh", "Rh", "Rh", "Rh", "Rh", "Rh", "Rh", "Rh", "Rh", "Rh", "Rh", "Rh", "Rh", "Rh", "Rh", "Rh", "Rh", "Rh", "Rh", "Rh", "Rh", "Rh", "Rh", "Rh", "Rh", "Rh", "Rh", "Rh", "Rh", "Rh", "Rh", "Rh", "Rh", "Rh", "Rh", "Rh", "Rh", "Rh", "Rh", "Rh", "Rh", "Rh", "Rh", "Rh", "Rh", "Rh", "Rh", "Rh", "Rh", "Rh", "Rh", "Rh", "Rh", "Rh", "Rh", "Rh", "Rh", "Rh", "Rh", "Rh", "Rh", "Rh", "Rh", "Co", "Rh", "Rh", "Rh", "Rh", "Rh", "Rh", "Rh", "Rh", "Rh", "Rh", "Rh", "Rh", "Rh", "Rh"], "cell": [[7.5994, 0.0, 0.0], [0.0, 8.496387, 0.0], [1.89985, 0.849639, 19.427952]], "positions": [[7.596063, 0.847263, 15.008826], [1.893567, 2.562677, 16.200943], [7.5976, 4.285476, 16.856982], [7.59758, 1.723305, 17.736815], [1.897716, 3.454163, 18.634726], [9.506414, 0.885805, 19.456094], [1.897971, 1.702403, 0.852585], [3.798328, 3.45699, 1.743595], [3.775314, 0.878977, 2.592412], [1.898111, 2.631999, 3.261117], [1.897394, 8.523595, 4.414519], [1.89533, 2.50038, 13.827728], [3.795625, 4.226141, 13.197319], [7.595413, 1.677695, 12.27895], [1.894946, 3.396821, 11.389469], [1.895677, 0.824648, 10.616295], [7.594843, 2.523751, 9.729787], [1.895695, 4.221299, 8.844722], [1.895689, 1.648409, 8.073601], [3.796402, 3.373442, 7.18142], [7.59809, 0.827808, 6.265891], [1.895831, 2.539385, 5.631199], [1.894379, 5.091507, 15.006941], [3.798219, 6.827675, 16.198856], [1.898554, 8.53055, 16.863039], [1.898918, 5.976701, 17.728117], [3.797809, 7.703497, 18.65928], [3.798232, 5.140447, 19.443835], [3.784086, 5.98939, 0.847019], [5.697653, 7.701939, 1.755104], [5.698474, 5.149857, 2.61382], [3.758616, 6.894113, 3.241411], [3.798825, 4.263887, 4.438353], [3.794843, 6.742363, 13.829843], [5.694533, 8.474929, 13.198591], [1.895822, 5.926429, 12.277854], [3.795224, 7.644573, 11.392576], [3.79538, 5.073398, 10.615134], [1.895486, 6.772469, 9.728482], [3.795778, 8.467553, 8.844195], [3.796305, 5.898747, 8.072141], [5.69604, 7.621233, 7.173142], [1.895774, 5.077933, 6.261304], [3.794234, 6.784671, 5.618435], [3.795425, 0.849633, 15.013476], [5.70216, 2.563577, 16.200895], [3.797632, 4.286543, 16.859597], [3.798059, 1.725128, 17.732628], [5.698449, 3.454235, 18.635101], [5.688977, 0.886084, 19.45553], [5.697586, 1.725851, 0.844293], [7.598111, 3.456565, 1.743091], [7.620701, 0.878952, 2.592238], [5.69803, 2.622972, 3.261834], [5.69631, 8.515316, 4.443296], [5.695211, 2.499765, 13.827775], [7.594984, 4.227194, 13.195783], [3.795408, 1.678225, 12.279172], [5.695125, 3.397136, 11.390163], [5.694656, 0.824608, 10.617155], [3.795276, 2.523866, 9.729851], [5.695539, 4.221062, 8.845406], [5.695522, 1.649148, 8.076346], [7.595415, 3.373539, 7.181037], [3.793206, 0.827674, 6.266038], [5.695153, 2.534327, 5.631284], [5.696868, 5.092735, 15.008046], [7.597756, 6.816169, 16.19707], [5.69721, 8.530838, 16.862503], [5.69737, 5.976772, 17.72817], [7.59756, 7.697782, 18.634318], [7.59797, 5.142491, 19.450863], [7.61081, 5.989413, 0.846803], [1.89824, 7.710221, 1.749049], [1.898346, 5.156797, 2.596984], [7.637493, 6.894407, 3.240883], [7.594234, 4.264168, 4.438328], [7.595433, 6.747534, 13.826179], [1.896451, 8.475229, 13.198633], [5.695338, 5.926502, 12.278974], [7.594585, 7.645336, 11.389487], [7.594737, 5.073679, 10.614672], [5.694836, 6.772925, 9.728297], [7.59526, 8.467626, 8.843966], [7.594664, 5.898754, 8.071705], [1.896245, 7.618892, 7.177405], [5.695655, 5.076568, 6.262376], [7.596624, 6.784927, 5.617794]]}, "relaxed_by_dft_angstrom": {"symbols": ["Rh", "Rh", "Rh", "Rh", "Rh", "Rh", "Rh", "Rh", "Rh", "Rh", "Rh", "Rh", "Rh", "Rh", "Rh", "Rh", "Rh", "Rh", "Rh", "Rh", "Rh", "Rh", "Rh", "Rh", "Rh", "Rh", "Rh", "Rh", "Rh", "Rh", "Rh", "Rh", "Rh", "Rh", "Rh", "Rh", "Rh", "Rh", "Rh", "Rh", "Rh", "Rh", "Rh", "Rh", "Rh", "Rh", "Rh", "Rh", "Rh", "Rh", "Rh", "Rh", "Rh", "Rh", "Rh", "Rh", "Rh", "Rh", "Rh", "Rh", "Rh", "Rh", "Rh", "Rh", "Rh", "Rh", "Rh", "Rh", "Rh", "Rh", "Rh", "Rh", "Rh", "Co", "Rh", "Rh", "Rh", "Rh", "Rh", "Rh", "Rh", "Rh", "Rh", "Rh", "Rh", "Rh", "Rh", "Rh"], "cell": [[7.5994, 0.0, 0.0], [0.0, 8.496387, 0.0], [1.89985, 0.849639, 19.427952]], "positions": [[7.596098, 0.849625, 15.003956], [1.893695, 2.568251, 16.202142], [7.596713, 4.287621, 16.850397], [7.596827, 1.725619, 17.731478], [1.899389, 3.461659, 18.635033], [9.504138, 0.890082, 19.454371], [1.897329, 1.705386, 0.849996], [3.796465, 3.460006, 1.746306], [3.779554, 0.87681, 2.595519], [1.897608, 2.624674, 3.261253], [1.89698, 8.530952, 4.436218], [1.89504, 2.494598, 13.828014], [3.795508, 4.220101, 13.19571], [7.595771, 1.673428, 12.280419], [1.895705, 3.392457, 11.389689], [1.896307, 0.8206, 10.617665], [7.595888, 2.52177, 9.728586], [1.896282, 4.218554, 8.844986], [1.896519, 1.645903, 8.074957], [3.79669, 3.375414, 7.179192], [7.593999, 0.827958, 6.268679], [1.896309, 2.540964, 5.631835], [1.893319, 5.088563, 15.004728], [3.797204, 6.835581, 16.192888], [1.897173, 8.533013, 16.861821], [1.897342, 5.980402, 17.72253], [3.797327, 7.708702, 18.658071], [3.797339, 5.150463, 19.444064], [3.783321, 5.989924, 0.843007], [5.697112, 7.70597, 1.753499], [5.697144, 5.148746, 2.609777], [3.764536, 6.889651, 3.243067], [3.800179, 4.266222, 4.436801], [3.795523, 6.733211, 13.828269], [5.693794, 8.470145, 13.198295], [1.895606, 5.921722, 12.279863], [3.795857, 7.640328, 11.39369], [3.795929, 5.07015, 10.616284], [1.896453, 6.771331, 9.726768], [3.796491, 8.464604, 8.845183], [3.797416, 5.894755, 8.074274], [5.696165, 7.622227, 7.169848], [1.896395, 5.077547, 6.26307], [3.790984, 6.786824, 5.62162], [3.796106, 0.852266, 15.012677], [5.701498, 2.568353, 16.201862], [3.797308, 4.292127, 16.864855], [3.797441, 1.724351, 17.732575], [5.695221, 3.461756, 18.635072], [5.689938, 0.890026, 19.454426], [5.697134, 1.73231, 0.840873], [7.59786, 3.459937, 1.746485], [7.614699, 0.876585, 2.595493], [5.697114, 2.624245, 3.261501], [5.697111, 8.520178, 4.439841], [5.695971, 2.49448, 13.827886], [7.596017, 4.223547, 13.194941], [3.795412, 1.674026, 12.281899], [5.695864, 3.39235, 11.390638], [5.695258, 0.820924, 10.61895], [3.795741, 2.522114, 9.728969], [5.695922, 4.218216, 8.845364], [5.69594, 1.645765, 8.077619], [7.595494, 3.375419, 7.178748], [3.798374, 0.827601, 6.269041], [5.695953, 2.536686, 5.631885], [5.699047, 5.08908, 15.003451], [7.597378, 6.822576, 16.195279], [5.697239, 8.532957, 16.861521], [5.697032, 5.980668, 17.722483], [7.597042, 7.698843, 18.63296], [7.59696, 5.139817, 19.447845], [7.610954, 5.989896, 0.843144], [1.897666, 7.720424, 1.765085], [1.897363, 5.155347, 2.601896], [7.629615, 6.889128, 3.24301], [7.593604, 4.266065, 4.436967], [7.595587, 6.743481, 13.825411], [1.898203, 8.470255, 13.198882], [5.696095, 5.9214, 12.281219], [7.595616, 7.641039, 11.389786], [7.595354, 5.070131, 10.614972], [5.695551, 6.771397, 9.727235], [7.595553, 8.464984, 8.845245], [7.594689, 5.894361, 8.074038], [1.89641, 7.624166, 7.171366], [5.696404, 5.078006, 6.258255], [7.601241, 6.787666, 5.621493]]}}, {"cell": "Σ5(210) tilt boundary with one Co", "site": "in place of one Rh, 0.0 Å from site 5, with like sites only 2.66 Å apart, 12 neighbours at 2.57–2.72 Å and the next at 3.72, +2.2 µB", "energy_from_the_grain_eV": -0.098, "dft_version": "0.2.0", "k_mesh": [4, 4, 2], "energy_eV": -563248.1228058491, "stress_GPa": [[3.0484, -0.0021, 0.0054], [-0.0021, 3.5969, 0.1365], [0.0054, 0.1365, -0.0019]], "total_site_moment_bohr_magnetons": 4.11, "start_made_by": "relaxation in the learned potential PET-OMat", "start_angstrom": {"symbols": ["Rh", "Rh", "Rh", "Rh", "Rh", "Rh", "Rh", "Rh", "Rh", "Rh", "Rh", "Rh", "Rh", "Rh", "Rh", "Rh", "Rh", "Rh", "Rh", "Rh", "Rh", "Rh", "Rh", "Rh", "Rh", "Rh", "Rh", "Rh", "Rh", "Rh", "Rh", "Rh", "Rh", "Rh", "Rh", "Rh", "Rh", "Rh", "Rh", "Rh", "Rh", "Rh", "Rh", "Rh", "Rh", "Rh", "Rh", "Rh", "Rh", "Rh", "Co", "Rh", "Rh", "Rh", "Rh", "Rh", "Rh", "Rh", "Rh", "Rh", "Rh", "Rh", "Rh", "Rh", "Rh", "Rh", "Rh", "Rh", "Rh", "Rh", "Rh", "Rh", "Rh", "Rh", "Rh", "Rh", "Rh", "Rh", "Rh", "Rh", "Rh", "Rh", "Rh", "Rh", "Rh", "Rh", "Rh", "Rh"], "cell": [[7.5994, 0.0, 0.0], [0.0, 8.496387, 0.0], [1.89985, 0.849639, 19.427952]], "positions": [[7.595122, 0.845987, 15.017157], [1.892905, 2.520138, 16.204966], [7.597646, 4.24932, 16.863894], [7.598053, 1.700186, 17.764382], [1.879422, 3.403649, 18.645643], [9.483646, 0.865437, 19.455563], [1.897664, 1.685083, 0.834813], [3.807964, 3.39816, 1.729906], [3.810142, 0.85953, 2.583375], [1.898845, 2.57717, 3.26073], [1.897005, 8.516077, 4.447218], [1.894475, 2.537655, 13.83003], [3.79499, 4.256588, 13.196144], [7.594737, 1.709576, 12.279308], [1.895065, 3.432319, 11.388134], [1.895214, 0.861816, 10.615116], [7.594242, 2.559102, 9.729254], [1.895471, 4.256831, 8.845103], [1.895426, 1.686284, 8.071163], [3.796731, 3.407335, 7.178058], [7.595271, 0.860568, 6.263675], [1.895354, 2.581004, 5.630879], [1.900168, 5.087109, 15.025217], [3.79829, 6.771896, 16.197032], [1.894796, 8.500057, 16.860883], [1.900526, 5.937787, 17.730675], [3.798394, 7.655881, 18.627783], [3.798554, 5.093261, 19.444866], [3.801928, 5.934982, 0.838069], [5.69812, 7.682738, 1.732259], [5.6982, 5.094504, 2.610324], [3.799393, 6.825963, 3.260244], [3.795805, 4.263061, 4.454722], [3.795206, 6.786614, 13.826586], [5.69483, 8.50516, 13.196225], [1.895118, 5.958274, 12.279469], [3.795087, 7.68151, 11.386785], [3.794685, 5.109646, 10.614877], [1.895175, 6.807434, 9.730299], [3.796531, 8.506616, 8.844329], [3.795447, 5.934687, 8.070966], [5.69577, 7.654582, 7.180625], [1.895878, 5.109181, 6.266835], [3.794038, 6.831024, 5.630732], [3.795822, 0.844923, 15.019825], [5.703803, 2.519711, 16.204913], [3.798314, 4.245231, 16.853107], [3.798245, 1.68754, 17.726223], [5.716714, 3.403527, 18.645291], [5.712245, 0.865542, 19.455538], [5.69795, 1.681529, 0.827706], [7.588474, 3.398675, 1.730471], [7.586524, 0.859507, 2.584035], [5.698142, 2.552059, 3.22843], [5.69656, 8.515665, 4.438134], [5.695623, 2.538074, 13.829894], [7.595321, 4.257374, 13.200264], [3.795734, 1.710135, 12.279864], [5.694622, 3.432346, 11.387817], [5.694823, 0.862579, 10.611755], [3.795402, 2.559098, 9.728809], [5.695296, 4.257539, 8.844432], [5.695227, 1.690232, 8.060972], [7.594686, 3.407129, 7.178184], [3.795632, 0.860607, 6.263934], [5.695195, 2.582972, 5.616972], [5.69147, 5.087618, 15.023942], [7.598064, 6.770728, 16.199632], [5.701544, 8.499779, 16.861048], [5.696435, 5.93787, 17.730672], [7.598071, 7.661975, 18.628093], [7.597938, 5.082598, 19.457127], [7.594192, 5.934754, 0.837955], [1.898689, 7.662876, 1.738458], [1.898675, 5.102863, 2.606353], [7.597198, 6.826075, 3.260088], [7.597175, 4.263291, 4.454654], [7.594308, 6.786001, 13.828609], [1.895779, 8.50501, 13.196051], [5.695504, 5.958077, 12.278856], [7.59435, 7.681226, 11.387677], [7.594857, 5.109396, 10.615515], [5.694964, 6.807203, 9.730043], [7.593926, 8.506617, 8.844573], [7.594781, 5.934721, 8.071249], [1.895992, 7.655039, 7.183084], [5.695468, 5.109185, 6.261605], [7.596348, 6.830755, 5.63084]]}, "relaxed_by_dft_angstrom": {"symbols": ["Rh", "Rh", "Rh", "Rh", "Rh", "Rh", "Rh", "Rh", "Rh", "Rh", "Rh", "Rh", "Rh", "Rh", "Rh", "Rh", "Rh", "Rh", "Rh", "Rh", "Rh", "Rh", "Rh", "Rh", "Rh", "Rh", "Rh", "Rh", "Rh", "Rh", "Rh", "Rh", "Rh", "Rh", "Rh", "Rh", "Rh", "Rh", "Rh", "Rh", "Rh", "Rh", "Rh", "Rh", "Rh", "Rh", "Rh", "Rh", "Rh", "Rh", "Co", "Rh", "Rh", "Rh", "Rh", "Rh", "Rh", "Rh", "Rh", "Rh", "Rh", "Rh", "Rh", "Rh", "Rh", "Rh", "Rh", "Rh", "Rh", "Rh", "Rh", "Rh", "Rh", "Rh", "Rh", "Rh", "Rh", "Rh", "Rh", "Rh", "Rh", "Rh", "Rh", "Rh", "Rh", "Rh", "Rh", "Rh"], "cell": [[7.5994, 0.0, 0.0], [0.0, 8.496387, 0.0], [1.89985, 0.849639, 19.427952]], "positions": [[7.595883, 0.841768, 15.004473], [1.894487, 2.516324, 16.206367], [7.597159, 4.245259, 16.875176], [7.597108, 1.699222, 17.763807], [1.888008, 3.407716, 18.642136], [9.488747, 0.859286, 19.458193], [1.897667, 1.680791, 0.834919], [3.808876, 3.396724, 1.733026], [3.803311, 0.853062, 2.588168], [1.897869, 2.576514, 3.262823], [1.897049, 8.51069, 4.45712], [1.892905, 2.541613, 13.831749], [3.795627, 4.258325, 13.19434], [7.594945, 1.710321, 12.281795], [1.895957, 3.434977, 11.38793], [1.896167, 0.863863, 10.6145], [7.594815, 2.561244, 9.729922], [1.896056, 4.258982, 8.844911], [1.896107, 1.688057, 8.072586], [3.796563, 3.410294, 7.175863], [7.596163, 0.863337, 6.262948], [1.896195, 2.583978, 5.632979], [1.900842, 5.087861, 15.023813], [3.797579, 6.770606, 16.195252], [1.892401, 8.499267, 16.859399], [1.89942, 5.936225, 17.729909], [3.797513, 7.647092, 18.624511], [3.797692, 5.090343, 19.444533], [3.80105, 5.930556, 0.837292], [5.697309, 7.680392, 1.737074], [5.697419, 5.083613, 2.609673], [3.795451, 6.817334, 3.260892], [3.792752, 4.265858, 4.454631], [3.795518, 6.791613, 13.827437], [5.693973, 8.507938, 13.195281], [1.895395, 5.9597, 12.282163], [3.795897, 7.684398, 11.385474], [3.795369, 5.112429, 10.615177], [1.895663, 6.810094, 9.730091], [3.797494, 8.508856, 8.842556], [3.795707, 5.935445, 8.07171], [5.696141, 7.658075, 7.176648], [1.896184, 5.11105, 6.264047], [3.794888, 6.834476, 5.632394], [3.796464, 0.850507, 15.022539], [5.700808, 2.51649, 16.206329], [3.797177, 4.247811, 16.836669], [3.7974, 1.683815, 17.72508], [5.707192, 3.407574, 18.642174], [5.705731, 0.859291, 19.457977], [5.697284, 1.668967, 0.821015], [7.586139, 3.396668, 1.732723], [7.591572, 0.85296, 2.588347], [5.697778, 2.547217, 3.232757], [5.696746, 8.514914, 4.438555], [5.697889, 2.541943, 13.831367], [7.595649, 4.259926, 13.198197], [3.796066, 1.712314, 12.28234], [5.695436, 3.435251, 11.387052], [5.695088, 0.864685, 10.612142], [3.79646, 2.561623, 9.728699], [5.695905, 4.259877, 8.842018], [5.695844, 1.691446, 8.061423], [7.595177, 3.410318, 7.175229], [3.795734, 0.86319, 6.263052], [5.695426, 2.58231, 5.619325], [5.692155, 5.087856, 15.023459], [7.597476, 6.769672, 16.202142], [5.70225, 8.499323, 16.859126], [5.695354, 5.936187, 17.729585], [7.597237, 7.668043, 18.627478], [7.597223, 5.084361, 19.45722], [7.593497, 5.93071, 0.837313], [1.897764, 7.658836, 1.737063], [1.897657, 5.104937, 2.610929], [7.599676, 6.81743, 3.26078], [7.600812, 4.266136, 4.454889], [7.594983, 6.789922, 13.830741], [1.897663, 8.508005, 13.195487], [5.695936, 5.95965, 12.281392], [7.595065, 7.683322, 11.38684], [7.595564, 5.11186, 10.614945], [5.695946, 6.809249, 9.729438], [7.594176, 8.508878, 8.843674], [7.59607, 5.935376, 8.071751], [1.896011, 7.65951, 7.180863], [5.69598, 5.109118, 6.258885], [7.596631, 6.834386, 5.63231]]}}, {"cell": "Σ5(210) tilt boundary with one Co", "site": "interstitial, 9 neighbours at 2.30–2.68 Å and the next at 3.07, +2.0 µB", "energy_from_the_grain_eV": 0.029, "dft_version": "0.2.0", "k_mesh": [4, 4, 2], "energy_eV": -569663.189484801, "stress_GPa": [[0.885, -0.001, 0.0048], [-0.001, 1.5762, 0.1316], [0.0048, 0.1316, -3.3885]], "total_site_moment_bohr_magnetons": 3.23, "start_made_by": "relaxation in the learned potential PET-OMat", "start_angstrom": {"symbols": ["Rh", "Rh", "Rh", "Rh", "Rh", "Rh", "Rh", "Rh", "Rh", "Rh", "Rh", "Rh", "Rh", "Rh", "Rh", "Rh", "Rh", "Rh", "Rh", "Rh", "Rh", "Rh", "Rh", "Rh", "Rh", "Rh", "Rh", "Rh", "Rh", "Rh", "Rh", "Rh", "Rh", "Rh", "Rh", "Rh", "Rh", "Rh", "Rh", "Rh", "Rh", "Rh", "Rh", "Rh", "Rh", "Rh", "Rh", "Rh", "Rh", "Rh", "Rh", "Rh", "Rh", "Rh", "Rh", "Rh", "Rh", "Rh", "Rh", "Rh", "Rh", "Rh", "Rh", "Rh", "Rh", "Rh", "Rh", "Rh", "Rh", "Rh", "Rh", "Rh", "Rh", "Rh", "Rh", "Rh", "Rh", "Rh", "Rh", "Rh", "Rh", "Rh", "Rh", "Rh", "Rh", "Rh", "Rh", "Rh", "Co"], "cell": [[7.5994, 0.0, 0.0], [0.0, 8.496387, 0.0], [1.89985, 0.849639, 19.427952]], "positions": [[7.597141, 0.744587, 14.999065], [1.99308, 2.543911, 16.234319], [7.595145, 4.32253, 17.067117], [7.597011, 1.702044, 17.732961], [1.904364, 3.439318, 18.683909], [9.478743, 0.877294, 19.483478], [1.897448, 1.71067, 0.876983], [3.798377, 3.447749, 1.780738], [3.799826, 0.882769, 2.639965], [1.897892, 2.610065, 3.28563], [1.897613, 8.517886, 4.45681], [1.962742, 2.477868, 13.805157], [3.795559, 4.220332, 13.157133], [7.595791, 1.655249, 12.274198], [1.901545, 3.393135, 11.352795], [1.880505, 0.819992, 10.592346], [7.595501, 2.522709, 9.718027], [1.896036, 4.227835, 8.830874], [1.893619, 1.653262, 8.065884], [3.796676, 3.379713, 7.179099], [7.595248, 0.838131, 6.26793], [1.895655, 2.549556, 5.644148], [1.902499, 5.070504, 15.018144], [3.797045, 6.796775, 16.203654], [1.90522, 8.510975, 16.88835], [1.904669, 5.972449, 17.767623], [3.797529, 7.67735, 18.653167], [3.797412, 5.132949, 19.491677], [3.796378, 5.969575, 0.873327], [5.697203, 7.68728, 1.769509], [5.697843, 5.140278, 2.68427], [3.792354, 6.864464, 3.282657], [3.792538, 4.262675, 4.462243], [3.796181, 6.732001, 13.82407], [5.683004, 8.4552, 13.176077], [1.901792, 5.929993, 12.247673], [3.795927, 7.637151, 11.378002], [3.795847, 5.07594, 10.591522], [1.896274, 6.777176, 9.71172], [3.796326, 8.476187, 8.842086], [3.796301, 5.905369, 8.066064], [5.695086, 7.630411, 7.178334], [1.898508, 5.086459, 6.26448], [3.795684, 6.800779, 5.6393], [3.796085, 0.860173, 15.020589], [5.60156, 2.546016, 16.234166], [3.796517, 4.281757, 16.922451], [3.797422, 1.686107, 17.818694], [5.689574, 3.439307, 18.68472], [5.715648, 0.877192, 19.4833], [5.697255, 1.714484, 0.865256], [7.596744, 3.447303, 1.78053], [7.595493, 0.883225, 2.639445], [5.697283, 2.605206, 3.283914], [5.6956, 8.513733, 4.460954], [5.628986, 2.478487, 13.805597], [7.595601, 4.26746, 12.994156], [3.796421, 1.654911, 12.209568], [5.689877, 3.393427, 11.35268], [5.711558, 0.820018, 10.592533], [3.795916, 2.522058, 9.712134], [5.696381, 4.228, 8.830575], [5.698722, 1.653452, 8.065377], [7.596015, 3.380774, 7.178674], [3.796756, 0.837972, 6.27028], [5.696387, 2.551894, 5.641236], [5.690337, 5.072631, 15.018791], [7.596493, 6.787437, 16.211697], [5.688755, 8.511862, 16.887539], [5.689876, 5.972711, 17.768438], [7.596892, 7.688322, 18.651801], [7.596942, 5.145677, 19.538781], [7.598099, 5.968907, 0.871788], [1.898399, 7.693277, 1.759552], [1.897626, 5.133687, 2.641096], [7.602505, 6.865174, 3.279535], [7.600514, 4.260996, 4.465138], [7.596215, 6.732918, 13.822248], [1.909814, 8.454985, 13.17499], [5.690786, 5.929804, 12.247913], [7.595446, 7.641244, 11.378798], [7.595557, 5.089744, 10.5422], [5.695435, 6.777108, 9.71198], [7.595794, 8.472753, 8.837414], [7.59569, 5.911635, 8.037488], [1.897955, 7.630745, 7.178573], [5.693798, 5.08676, 6.26439], [7.596043, 6.80501, 5.632128], [7.596797, 3.229632, 15.042619]]}, "relaxed_by_dft_angstrom": {"symbols": ["Rh", "Rh", "Rh", "Rh", "Rh", "Rh", "Rh", "Rh", "Rh", "Rh", "Rh", "Rh", "Rh", "Rh", "Rh", "Rh", "Rh", "Rh", "Rh", "Rh", "Rh", "Rh", "Rh", "Rh", "Rh", "Rh", "Rh", "Rh", "Rh", "Rh", "Rh", "Rh", "Rh", "Rh", "Rh", "Rh", "Rh", "Rh", "Rh", "Rh", "Rh", "Rh", "Rh", "Rh", "Rh", "Rh", "Rh", "Rh", "Rh", "Rh", "Rh", "Rh", "Rh", "Rh", "Rh", "Rh", "Rh", "Rh", "Rh", "Rh", "Rh", "Rh", "Rh", "Rh", "Rh", "Rh", "Rh", "Rh", "Rh", "Rh", "Rh", "Rh", "Rh", "Rh", "Rh", "Rh", "Rh", "Rh", "Rh", "Rh", "Rh", "Rh", "Rh", "Rh", "Rh", "Rh", "Rh", "Rh", "Co"], "cell": [[7.5994, 0.0, 0.0], [0.0, 8.496387, 0.0], [1.89985, 0.849639, 19.427952]], "positions": [[7.595679, 0.736667, 14.997568], [2.000595, 2.54169, 16.238632], [7.596609, 4.33096, 17.061229], [7.596627, 1.707921, 17.733007], [1.90573, 3.442573, 18.683426], [9.4779, 0.87896, 19.484534], [1.896874, 1.711974, 0.878348], [3.798158, 3.450437, 1.780924], [3.799501, 0.884425, 2.64317], [1.897776, 2.612734, 3.284402], [1.897492, 8.51999, 4.456626], [1.968481, 2.480736, 13.799497], [3.796187, 4.221659, 13.153667], [7.596024, 1.660285, 12.275041], [1.903633, 3.393212, 11.35198], [1.880922, 0.820226, 10.593658], [7.596, 2.522741, 9.716785], [1.896586, 4.22653, 8.829246], [1.894469, 1.650386, 8.065661], [3.797008, 3.380043, 7.17723], [7.596159, 0.834372, 6.262881], [1.895526, 2.547857, 5.644298], [1.918257, 5.071383, 15.021345], [3.797505, 6.802033, 16.203961], [1.9021, 8.510395, 16.891508], [1.903313, 5.969683, 17.765198], [3.797139, 7.679769, 18.653916], [3.797083, 5.134004, 19.492907], [3.797112, 5.970582, 0.873217], [5.696478, 7.689828, 1.771021], [5.698022, 5.143882, 2.685723], [3.790412, 6.867931, 3.28283], [3.791549, 4.2632, 4.460627], [3.795933, 6.739542, 13.824725], [5.687688, 8.456126, 13.171635], [1.900074, 5.927258, 12.254501], [3.796023, 7.638454, 11.376622], [3.796095, 5.077418, 10.592327], [1.895722, 6.775812, 9.711824], [3.796636, 8.474009, 8.841911], [3.796968, 5.903264, 8.067484], [5.694835, 7.629963, 7.176125], [1.898611, 5.084071, 6.261933], [3.796173, 6.798258, 5.638576], [3.796453, 0.85731, 15.016152], [5.592972, 2.540928, 16.238515], [3.79716, 4.280592, 16.921438], [3.796791, 1.679187, 17.818689], [5.688353, 3.442715, 18.683491], [5.715339, 0.879249, 19.485015], [5.696946, 1.715251, 0.864879], [7.595483, 3.450641, 1.780735], [7.594399, 0.885886, 2.642154], [5.696463, 2.609839, 3.284219], [5.69639, 8.515453, 4.460197], [5.624196, 2.481117, 13.799509], [7.596143, 4.273033, 13.008308], [3.796125, 1.646688, 12.21439], [5.68883, 3.393328, 11.35182], [5.711639, 0.819993, 10.594126], [3.796518, 2.521285, 9.710774], [5.696468, 4.226582, 8.828601], [5.698622, 1.649964, 8.065567], [7.595764, 3.381225, 7.176961], [3.796603, 0.83593, 6.267297], [5.697397, 2.547662, 5.641587], [5.674621, 5.071514, 15.019325], [7.596674, 6.791794, 16.209974], [5.691598, 8.510272, 16.892246], [5.690635, 5.969701, 17.76593], [7.59642, 7.690257, 18.651275], [7.596532, 5.145714, 19.542121], [7.5964, 5.969734, 0.871104], [1.897631, 7.696618, 1.757723], [1.896526, 5.136011, 2.641714], [7.603539, 6.8712, 3.279354], [7.602032, 4.261695, 4.464038], [7.595554, 6.738536, 13.82612], [1.904934, 8.45587, 13.172778], [5.692157, 5.927032, 12.254632], [7.59606, 7.640419, 11.377723], [7.595899, 5.085028, 10.543013], [5.696958, 6.776066, 9.712223], [7.596158, 8.47074, 8.835619], [7.595673, 5.909671, 8.039377], [1.898343, 7.630938, 7.175877], [5.69465, 5.084349, 6.256746], [7.596651, 6.800352, 5.63128], [7.596343, 3.203908, 15.047893]]}}, {"cell": "clean Σ9(221) tilt boundary", "k_mesh": [4, 4, 2], "energy_eV": -615856.3910071611, "stress_GPa": [[0.2942, -0.0, -0.0], [-0.0, -0.4854, -0.0], [-0.0, -0.0, -0.7075]], "total_site_moment_bohr_magnetons": 0.0, "start_made_by": "relaxation in the learned potential PET-OMat", "start_angstrom": {"symbols": ["Rh", "Rh", "Rh", "Rh", "Rh", "Rh", "Rh", "Rh", "Rh", "Rh", "Rh", "Rh", "Rh", "Rh", "Rh", "Rh", "Rh", "Rh", "Rh", "Rh", "Rh", "Rh", "Rh", "Rh", "Rh", "Rh", "Rh", "Rh", "Rh", "Rh", "Rh", "Rh", "Rh", "Rh", "Rh", "Rh", "Rh", "Rh", "Rh", "Rh", "Rh", "Rh", "Rh", "Rh", "Rh", "Rh", "Rh", "Rh", "Rh", "Rh", "Rh", "Rh", "Rh", "Rh", "Rh", "Rh", "Rh", "Rh", "Rh", "Rh", "Rh", "Rh", "Rh", "Rh", "Rh", "Rh", "Rh", "Rh", "Rh", "Rh", "Rh", "Rh", "Rh", "Rh", "Rh", "Rh", "Rh", "Rh", "Rh", "Rh", "Rh", "Rh", "Rh", "Rh", "Rh", "Rh", "Rh", "Rh", "Rh", "Rh", "Rh", "Rh", "Rh", "Rh", "Rh", "Rh"], "cell": [[8.060381, -0.0, -0.0], [-0.0, 8.060381, -0.0], [0.0, 0.0, 20.782022]], "positions": [[3.3586, 7.579174, 16.051456], [4.701997, 1.852554, 16.621307], [3.3586, 4.03587, 17.299337], [4.701997, 6.291034, 17.965432], [3.3586, 0.482644, 18.555604], [4.701997, 2.700612, 19.188815], [3.3586, 4.92499, 19.835748], [4.701997, 7.198304, 20.455529], [0.671807, 1.362302, 0.320441], [2.015203, 3.58027, 0.953652], [0.671807, 5.832261, 1.543824], [2.015203, 0.027043, 2.209919], [0.671807, 2.21036, 2.887949], [2.015203, 4.54412, 3.4578], [0.671807, 6.694467, 4.010562], [2.015203, 2.664277, 5.107683], [2.015203, 5.428828, 15.498694], [3.3586, 1.398637, 14.401573], [2.015203, 3.548984, 13.848811], [3.3586, 5.882744, 13.27896], [2.015203, 8.066061, 12.600929], [3.3586, 2.260843, 11.934835], [2.015203, 4.512834, 11.344663], [3.3586, 6.730802, 10.711452], [2.015203, 0.8948, 10.064519], [3.3586, 3.168114, 9.444737], [2.015203, 5.392493, 8.797804], [3.3586, 7.61046, 8.164593], [2.015203, 1.80207, 7.574421], [3.3586, 4.057234, 6.908327], [2.015203, 6.240551, 6.230296], [3.3586, 0.51393, 5.660445], [6.045394, 7.579174, 16.051456], [7.388791, 1.852554, 16.621307], [6.045394, 4.03587, 17.299337], [7.388791, 6.291034, 17.965432], [6.045394, 0.482644, 18.555604], [7.388791, 2.700612, 19.188815], [6.045394, 4.92499, 19.835748], [7.388791, 7.198304, 20.455529], [3.3586, 1.362302, 0.320441], [4.701997, 3.58027, 0.953652], [3.3586, 5.832261, 1.543824], [4.701997, 0.027043, 2.209919], [3.3586, 2.21036, 2.887949], [4.701997, 4.54412, 3.4578], [3.3586, 6.694467, 4.010562], [4.701997, 2.664277, 5.107683], [4.701997, 5.428828, 15.498694], [6.045394, 1.398637, 14.401573], [4.701997, 3.548984, 13.848811], [6.045394, 5.882744, 13.27896], [4.701997, 8.066061, 12.600929], [6.045394, 2.260843, 11.934835], [4.701997, 4.512834, 11.344663], [6.045394, 6.730802, 10.711452], [4.701997, 0.8948, 10.064519], [6.045394, 3.168114, 9.444737], [4.701997, 5.392493, 8.797804], [6.045394, 7.61046, 8.164593], [4.701997, 1.80207, 7.574421], [6.045394, 4.057234, 6.908327], [4.701997, 6.240551, 6.230296], [6.045394, 0.51393, 5.660445], [0.671807, 7.579174, 16.051456], [2.015203, 1.852554, 16.621307], [0.671807, 4.03587, 17.299337], [2.015203, 6.291034, 17.965432], [0.671807, 0.482644, 18.555604], [2.015203, 2.700612, 19.188815], [0.671807, 4.92499, 19.835748], [2.015203, 7.198304, 20.455529], [6.045394, 1.362302, 0.320441], [7.388791, 3.58027, 0.953652], [6.045394, 5.832261, 1.543824], [7.388791, 0.027043, 2.209919], [6.045394, 2.21036, 2.887949], [7.388791, 4.54412, 3.4578], [6.045394, 6.694467, 4.010562], [7.388791, 2.664277, 5.107683], [7.388791, 5.428828, 15.498694], [0.671807, 1.398637, 14.401573], [7.388791, 3.548984, 13.848811], [0.671807, 5.882744, 13.27896], [7.388791, 8.066061, 12.600929], [0.671807, 2.260843, 11.934835], [7.388791, 4.512834, 11.344663], [0.671807, 6.730802, 10.711452], [7.388791, 0.8948, 10.064519], [0.671807, 3.168114, 9.444737], [7.388791, 5.392493, 8.797804], [0.671807, 7.61046, 8.164593], [7.388791, 1.80207, 7.574421], [0.671807, 4.057234, 6.908327], [7.388791, 6.240551, 6.230296], [0.671807, 0.51393, 5.660445]]}, "relaxed_by_dft_angstrom": {"symbols": ["Rh", "Rh", "Rh", "Rh", "Rh", "Rh", "Rh", "Rh", "Rh", "Rh", "Rh", "Rh", "Rh", "Rh", "Rh", "Rh", "Rh", "Rh", "Rh", "Rh", "Rh", "Rh", "Rh", "Rh", "Rh", "Rh", "Rh", "Rh", "Rh", "Rh", "Rh", "Rh", "Rh", "Rh", "Rh", "Rh", "Rh", "Rh", "Rh", "Rh", "Rh", "Rh", "Rh", "Rh", "Rh", "Rh", "Rh", "Rh", "Rh", "Rh", "Rh", "Rh", "Rh", "Rh", "Rh", "Rh", "Rh", "Rh", "Rh", "Rh", "Rh", "Rh", "Rh", "Rh", "Rh", "Rh", "Rh", "Rh", "Rh", "Rh", "Rh", "Rh", "Rh", "Rh", "Rh", "Rh", "Rh", "Rh", "Rh", "Rh", "Rh", "Rh", "Rh", "Rh", "Rh", "Rh", "Rh", "Rh", "Rh", "Rh", "Rh", "Rh", "Rh", "Rh", "Rh", "Rh"], "cell": [[8.060381, 0.0, 0.0], [0.0, 8.060381, 0.0], [0.0, 0.0, 20.782022]], "positions": [[3.3586, 7.581341, 16.048625], [4.701997, 1.863163, 16.630248], [3.3586, 4.046292, 17.308897], [4.701997, 6.29341, 17.966564], [3.3586, 0.483321, 18.555436], [4.701997, 2.701338, 19.191984], [3.3586, 4.923671, 19.841101], [4.701997, 7.199623, 20.450177], [0.671807, 1.361575, 0.317271], [2.015203, 3.579593, 0.95382], [0.671807, 5.829884, 1.542692], [2.015203, 0.016621, 2.200359], [0.671807, 2.199751, 2.879008], [2.015203, 4.541954, 3.460631], [0.671807, 6.699629, 4.013869], [2.015203, 2.669439, 5.104376], [2.015203, 5.423666, 15.495387], [3.3586, 1.393475, 14.40488], [2.015203, 3.551151, 13.851642], [3.3586, 5.893353, 13.270019], [2.015203, 8.076483, 12.59137], [3.3586, 2.26322, 11.933703], [2.015203, 4.513511, 11.344831], [3.3586, 6.731529, 10.708282], [2.015203, 0.893481, 10.059166], [3.3586, 3.169433, 9.45009], [2.015203, 5.391766, 8.800973], [3.3586, 7.609784, 8.164425], [2.015203, 1.799694, 7.575553], [3.3586, 4.046812, 6.917886], [2.015203, 6.229941, 6.239237], [3.3586, 0.511763, 5.657614], [6.045394, 7.581341, 16.048625], [7.388791, 1.863163, 16.630248], [6.045394, 4.046292, 17.308897], [7.388791, 6.29341, 17.966564], [6.045394, 0.483321, 18.555436], [7.388791, 2.701338, 19.191984], [6.045394, 4.923671, 19.841101], [7.388791, 7.199623, 20.450177], [3.3586, 1.361575, 0.317271], [4.701997, 3.579593, 0.95382], [3.3586, 5.829884, 1.542692], [4.701997, 0.016621, 2.200359], [3.3586, 2.199751, 2.879008], [4.701997, 4.541954, 3.460631], [3.3586, 6.699629, 4.013869], [4.701997, 2.669439, 5.104376], [4.701997, 5.423666, 15.495387], [6.045394, 1.393475, 14.40488], [4.701997, 3.551151, 13.851642], [6.045394, 5.893353, 13.270019], [4.701997, 8.076483, 12.59137], [6.045394, 2.26322, 11.933703], [4.701997, 4.513511, 11.344831], [6.045394, 6.731529, 10.708282], [4.701997, 0.893481, 10.059166], [6.045394, 3.169433, 9.45009], [4.701997, 5.391766, 8.800973], [6.045394, 7.609784, 8.164425], [4.701997, 1.799694, 7.575553], [6.045394, 4.046812, 6.917886], [4.701997, 6.229941, 6.239237], [6.045394, 0.511763, 5.657614], [0.671807, 7.581341, 16.048625], [2.015203, 1.863163, 16.630248], [0.671807, 4.046292, 17.308897], [2.015203, 6.29341, 17.966564], [0.671807, 0.483321, 18.555436], [2.015203, 2.701338, 19.191984], [0.671807, 4.923671, 19.841101], [2.015203, 7.199623, 20.450177], [6.045394, 1.361575, 0.317271], [7.388791, 3.579593, 0.95382], [6.045394, 5.829884, 1.542692], [7.388791, 0.016621, 2.200359], [6.045394, 2.199751, 2.879008], [7.388791, 4.541954, 3.460631], [6.045394, 6.699629, 4.013869], [7.388791, 2.669439, 5.104376], [7.388791, 5.423666, 15.495387], [0.671807, 1.393475, 14.40488], [7.388791, 3.551151, 13.851642], [0.671807, 5.893353, 13.270019], [7.388791, 8.076483, 12.59137], [0.671807, 2.26322, 11.933703], [7.388791, 4.513511, 11.344831], [0.671807, 6.731529, 10.708282], [7.388791, 0.893481, 10.059166], [0.671807, 3.169433, 9.45009], [7.388791, 5.391766, 8.800973], [0.671807, 7.609784, 8.164425], [7.388791, 1.799694, 7.575553], [0.671807, 4.046812, 6.917886], [7.388791, 6.229941, 6.239237], [0.671807, 0.511763, 5.657614]]}}, {"cell": "Σ9(221) tilt boundary with one Co", "site": "in place of one Rh, 0.0 Å from site 1, with like sites only 2.69 Å apart, 10 neighbours at 2.42–2.68 Å and the next at 3.67, +2.2 µB", "energy_from_the_grain_eV": -0.104, "dft_version": "0.2.0", "k_mesh": [4, 4, 2], "energy_eV": -614572.5429034278, "stress_GPa": [[0.672, -0.0, 0.0], [-0.0, -0.0845, 0.2388], [0.0, 0.2388, 0.2861]], "total_site_moment_bohr_magnetons": 3.69, "start_made_by": "relaxation in the learned potential PET-OMat", "start_angstrom": {"symbols": ["Rh", "Rh", "Rh", "Rh", "Rh", "Rh", "Rh", "Rh", "Rh", "Rh", "Rh", "Rh", "Rh", "Rh", "Rh", "Rh", "Co", "Rh", "Rh", "Rh", "Rh", "Rh", "Rh", "Rh", "Rh", "Rh", "Rh", "Rh", "Rh", "Rh", "Rh", "Rh", "Rh", "Rh", "Rh", "Rh", "Rh", "Rh", "Rh", "Rh", "Rh", "Rh", "Rh", "Rh", "Rh", "Rh", "Rh", "Rh", "Rh", "Rh", "Rh", "Rh", "Rh", "Rh", "Rh", "Rh", "Rh", "Rh", "Rh", "Rh", "Rh", "Rh", "Rh", "Rh", "Rh", "Rh", "Rh", "Rh", "Rh", "Rh", "Rh", "Rh", "Rh", "Rh", "Rh", "Rh", "Rh", "Rh", "Rh", "Rh", "Rh", "Rh", "Rh", "Rh", "Rh", "Rh", "Rh", "Rh", "Rh", "Rh", "Rh", "Rh", "Rh", "Rh", "Rh", "Rh"], "cell": [[8.060381, 0.0, 0.0], [0.0, 8.060381, 0.0], [0.0, 0.0, 20.782022]], "positions": [[3.342324, 7.523372, 15.988268], [4.705413, 1.836664, 16.639814], [3.341678, 4.039712, 17.282449], [4.702699, 6.280413, 17.954168], [3.35741, 0.46075, 18.538511], [4.698507, 2.686964, 19.187211], [3.35744, 4.912882, 19.827565], [4.702124, 7.18846, 20.443238], [0.673068, 1.352298, 0.315039], [2.016148, 3.572339, 0.945907], [0.672647, 5.82269, 1.538338], [2.016148, 0.006985, 2.189464], [0.673259, 2.193142, 2.880636], [2.016148, 4.540937, 3.454898], [0.673657, 6.700551, 4.018285], [2.016148, 2.679544, 5.110105], [2.016148, 5.403996, 15.522498], [3.35806, 1.414662, 14.417886], [2.016148, 3.601304, 13.926998], [3.338367, 5.937116, 13.351109], [2.016148, 8.103254, 12.600853], [3.353065, 2.289406, 11.952273], [2.016148, 4.546648, 11.394024], [3.359489, 6.752425, 10.727453], [2.016148, 0.916308, 10.073821], [3.357134, 3.193293, 9.468369], [2.016148, 5.409598, 8.820468], [3.359031, 7.627649, 8.17928], [2.016148, 1.818364, 7.586993], [3.359006, 4.062101, 6.928041], [2.016148, 6.246173, 6.253165], [3.35932, 0.520556, 5.668021], [6.046338, 7.55959, 16.016997], [7.387264, 1.836664, 16.639814], [6.046338, 4.017271, 17.304435], [7.389977, 6.280413, 17.954168], [6.046338, 0.463533, 18.546703], [7.394169, 2.686964, 19.187211], [6.046338, 4.91301, 19.832675], [7.390553, 7.18846, 20.443238], [3.359227, 1.352298, 0.315039], [4.702165, 3.572699, 0.94912], [3.359648, 5.82269, 1.538338], [4.70411, 0.011559, 2.196259], [3.359036, 2.193142, 2.880636], [4.702534, 4.54184, 3.456362], [3.358638, 6.700551, 4.018285], [4.702458, 2.679982, 5.110527], [4.697425, 5.393114, 15.51016], [6.046338, 1.418299, 14.414547], [4.702928, 3.567088, 13.843985], [6.046338, 5.926517, 13.296044], [4.703678, 8.098346, 12.60375], [6.046338, 2.28599, 11.942098], [4.701274, 4.543665, 11.365025], [6.046338, 6.752826, 10.721439], [4.700554, 0.91569, 10.074461], [6.046338, 3.191965, 9.464099], [4.701973, 5.410407, 8.814411], [6.046338, 7.630461, 8.17995], [4.702783, 1.819498, 7.587961], [6.046338, 4.062441, 6.926121], [4.703083, 6.247242, 6.250976], [6.046338, 0.521888, 5.66787], [0.689971, 7.523372, 15.988268], [2.016148, 1.836461, 16.633025], [0.690617, 4.039712, 17.282449], [2.016148, 6.278776, 17.930038], [0.674885, 0.46075, 18.538511], [2.016148, 2.683241, 19.182065], [0.674855, 4.912882, 19.827565], [2.016148, 7.187218, 20.438164], [6.046338, 1.355728, 0.307348], [7.390511, 3.572699, 0.94912], [6.046338, 5.823373, 1.539837], [7.388566, 0.011559, 2.196259], [6.046338, 2.195417, 2.880443], [7.390143, 4.54184, 3.456362], [6.046338, 6.70112, 4.018131], [7.390219, 2.679982, 5.110527], [7.395251, 5.393114, 15.51016], [0.674236, 1.414662, 14.417886], [7.389748, 3.567088, 13.843985], [0.693929, 5.937116, 13.351109], [7.388998, 8.098346, 12.60375], [0.67923, 2.289406, 11.952273], [7.391403, 4.543665, 11.365025], [0.672806, 6.752425, 10.727453], [7.392122, 0.91569, 10.074461], [0.675161, 3.193293, 9.468369], [7.390703, 5.410407, 8.814411], [0.673264, 7.627649, 8.17928], [7.389893, 1.819498, 7.587961], [0.673289, 4.062101, 6.928041], [7.389593, 6.247242, 6.250976], [0.672975, 0.520556, 5.668021]]}, "relaxed_by_dft_angstrom": {"symbols": ["Rh", "Rh", "Rh", "Rh", "Rh", "Rh", "Rh", "Rh", "Rh", "Rh", "Rh", "Rh", "Rh", "Rh", "Rh", "Rh", "Co", "Rh", "Rh", "Rh", "Rh", "Rh", "Rh", "Rh", "Rh", "Rh", "Rh", "Rh", "Rh", "Rh", "Rh", "Rh", "Rh", "Rh", "Rh", "Rh", "Rh", "Rh", "Rh", "Rh", "Rh", "Rh", "Rh", "Rh", "Rh", "Rh", "Rh", "Rh", "Rh", "Rh", "Rh", "Rh", "Rh", "Rh", "Rh", "Rh", "Rh", "Rh", "Rh", "Rh", "Rh", "Rh", "Rh", "Rh", "Rh", "Rh", "Rh", "Rh", "Rh", "Rh", "Rh", "Rh", "Rh", "Rh", "Rh", "Rh", "Rh", "Rh", "Rh", "Rh", "Rh", "Rh", "Rh", "Rh", "Rh", "Rh", "Rh", "Rh", "Rh", "Rh", "Rh", "Rh", "Rh", "Rh", "Rh", "Rh"], "cell": [[8.060381, 0.0, 0.0], [0.0, 8.060381, 0.0], [0.0, 0.0, 20.782022]], "positions": [[3.350391, 7.535415, 16.007616], [4.709937, 1.843881, 16.634106], [3.343301, 4.037006, 17.276674], [4.700861, 6.274429, 17.954207], [3.357511, 0.466449, 18.539491], [4.700073, 2.686249, 19.188647], [3.357475, 4.910081, 19.82585], [4.701309, 7.188358, 20.443267], [0.672865, 1.352063, 0.314703], [2.016148, 3.57122, 0.943656], [0.672349, 5.821437, 1.536573], [2.016148, 0.005744, 2.192745], [0.673686, 2.190355, 2.883484], [2.016148, 4.538441, 3.449958], [0.674165, 6.697353, 4.019342], [2.016148, 2.684255, 5.112172], [2.016148, 5.427684, 15.513804], [3.358978, 1.409872, 14.415504], [2.016148, 3.593861, 13.936341], [3.342129, 5.93138, 13.336031], [2.016148, 8.097517, 12.603398], [3.35595, 2.288228, 11.950564], [2.016148, 4.540098, 11.392784], [3.358654, 6.749506, 10.726278], [2.016148, 0.915752, 10.077647], [3.357082, 3.193057, 9.467385], [2.016148, 5.41053, 8.820366], [3.358454, 7.629091, 8.177418], [2.016148, 1.818024, 7.588308], [3.35921, 4.066116, 6.927739], [2.016148, 6.250488, 6.254824], [3.358872, 0.523555, 5.665178], [6.046338, 7.561629, 16.027764], [7.382739, 1.843881, 16.634106], [6.046338, 4.021236, 17.306947], [7.391816, 6.274429, 17.954207], [6.046338, 0.46453, 18.54491], [7.392604, 2.686249, 19.188647], [6.046338, 4.912626, 19.834893], [7.391368, 7.188358, 20.443267], [3.35943, 1.352063, 0.314703], [4.701704, 3.571038, 0.952206], [3.359946, 5.821437, 1.536573], [4.70475, 0.010825, 2.197075], [3.35861, 2.190355, 2.883484], [4.702284, 4.540427, 3.454622], [3.35813, 6.697353, 4.019342], [4.702341, 2.683454, 5.111746], [4.693109, 5.401964, 15.506891], [6.046338, 1.410425, 14.414146], [4.70397, 3.561106, 13.849305], [6.046338, 5.919838, 13.294766], [4.703305, 8.094365, 12.60398], [6.046338, 2.287214, 11.944267], [4.70088, 4.539162, 11.364071], [6.046338, 6.749554, 10.72405], [4.700023, 0.915484, 10.07567], [6.046338, 3.189956, 9.463251], [4.7024, 5.411182, 8.813978], [6.046338, 7.632434, 8.181169], [4.703219, 1.820726, 7.587393], [6.046338, 4.067404, 6.925738], [4.703201, 6.250429, 6.251112], [6.046338, 0.524346, 5.665695], [0.681904, 7.535415, 16.007616], [2.016148, 1.835507, 16.630494], [0.688994, 4.037006, 17.276674], [2.016148, 6.282135, 17.931123], [0.674784, 0.466449, 18.539491], [2.016148, 2.685607, 19.177393], [0.67482, 4.910081, 19.82585], [2.016148, 7.187983, 20.442394], [6.046338, 1.354266, 0.305789], [7.390972, 3.571038, 0.952206], [6.046338, 5.821859, 1.539582], [7.387927, 0.010825, 2.197075], [6.046338, 2.193454, 2.884083], [7.390392, 4.540427, 3.454622], [6.046338, 6.699343, 4.018458], [7.390336, 2.683454, 5.111746], [7.399568, 5.401964, 15.506891], [0.673317, 1.409872, 14.415504], [7.388706, 3.561106, 13.849305], [0.690166, 5.93138, 13.336031], [7.389371, 8.094365, 12.60398], [0.676345, 2.288228, 11.950564], [7.391796, 4.539162, 11.364071], [0.673641, 6.749506, 10.726278], [7.392653, 0.915484, 10.07567], [0.675213, 3.193057, 9.467385], [7.390276, 5.411182, 8.813978], [0.673842, 7.629091, 8.177418], [7.389457, 1.820726, 7.587393], [0.673086, 4.066116, 6.927739], [7.389475, 6.250429, 6.251112], [0.673423, 0.523555, 5.665178]]}}, {"cell": "Σ9(221) tilt boundary with one Co", "site": "in place of one Rh, 0.0 Å from site 5, with like sites only 2.69 Å apart, 12 neighbours at 2.60–2.70 Å and the next at 3.75, +2.2 µB", "energy_from_the_grain_eV": -0.081, "dft_version": "0.2.0", "k_mesh": [4, 4, 2], "energy_eV": -614572.5287979909, "stress_GPa": [[0.6819, -0.0, 0.0], [-0.0, -0.0389, -0.0071], [0.0, -0.0071, -0.3096]], "total_site_moment_bohr_magnetons": 3.92, "start_made_by": "relaxation in the learned potential PET-OMat", "start_angstrom": {"symbols": ["Rh", "Rh", "Rh", "Rh", "Rh", "Rh", "Rh", "Rh", "Rh", "Rh", "Rh", "Rh", "Rh", "Rh", "Rh", "Rh", "Rh", "Rh", "Rh", "Rh", "Rh", "Rh", "Rh", "Rh", "Rh", "Rh", "Rh", "Rh", "Rh", "Rh", "Rh", "Rh", "Rh", "Rh", "Rh", "Rh", "Rh", "Rh", "Rh", "Rh", "Rh", "Rh", "Rh", "Rh", "Rh", "Rh", "Rh", "Rh", "Rh", "Rh", "Rh", "Rh", "Rh", "Rh", "Rh", "Rh", "Rh", "Rh", "Rh", "Rh", "Rh", "Rh", "Rh", "Rh", "Rh", "Rh", "Rh", "Co", "Rh", "Rh", "Rh", "Rh", "Rh", "Rh", "Rh", "Rh", "Rh", "Rh", "Rh", "Rh", "Rh", "Rh", "Rh", "Rh", "Rh", "Rh", "Rh", "Rh", "Rh", "Rh", "Rh", "Rh", "Rh", "Rh", "Rh", "Rh"], "cell": [[8.060381, 0.0, 0.0], [0.0, 8.060381, 0.0], [0.0, 0.0, 20.782022]], "positions": [[3.340467, 7.579823, 16.085125], [4.702115, 1.876115, 16.633241], [3.347966, 4.077457, 17.323515], [4.676621, 6.303229, 17.971394], [3.347555, 0.476846, 18.55276], [4.701995, 2.714165, 19.19216], [3.347789, 4.942799, 19.828068], [4.703969, 7.205869, 20.449368], [0.67456, 1.36835, 0.313091], [2.016147, 3.587143, 0.951485], [0.674852, 5.837362, 1.539052], [2.016147, 0.022758, 2.192338], [0.673422, 2.205468, 2.880086], [2.016147, 4.548798, 3.46069], [0.673974, 6.709037, 4.013312], [2.016147, 2.669953, 5.106074], [2.016147, 5.441752, 15.535408], [3.359192, 1.384518, 14.415458], [2.016147, 3.553398, 13.879124], [3.355337, 5.886268, 13.278018], [2.016147, 8.072635, 12.59938], [3.358427, 2.262041, 11.946844], [2.016147, 4.510056, 11.356293], [3.359584, 6.728991, 10.714888], [2.016147, 0.893181, 10.068143], [3.359145, 3.168027, 9.458161], [2.016147, 5.389852, 8.806313], [3.35943, 7.608968, 8.170886], [2.016147, 1.799387, 7.581413], [3.359516, 4.045433, 6.922368], [2.016147, 6.229806, 6.242282], [3.359558, 0.512542, 5.664687], [6.046338, 7.596501, 16.067673], [7.390561, 1.876115, 16.633241], [6.046338, 4.062191, 17.313423], [7.416055, 6.303229, 17.971394], [6.046338, 0.49073, 18.557371], [7.390681, 2.714165, 19.19216], [6.046338, 4.925743, 19.837942], [7.388707, 7.205869, 20.449368], [3.357735, 1.36835, 0.313091], [4.699948, 3.587887, 0.954442], [3.357442, 5.837362, 1.539052], [4.702502, 0.024307, 2.198317], [3.358873, 2.205468, 2.880086], [4.701591, 4.550367, 3.465864], [3.358321, 6.709037, 4.013312], [4.704215, 2.668218, 5.105112], [4.703087, 5.441036, 15.501563], [6.046338, 1.390535, 14.409927], [4.702916, 3.551182, 13.868662], [6.046338, 5.888488, 13.273299], [4.702908, 8.072949, 12.598615], [6.046338, 2.263307, 11.943812], [4.703086, 4.51033, 11.352518], [6.046338, 6.728974, 10.713692], [4.702719, 0.893238, 10.067713], [6.046338, 3.168195, 9.456614], [4.702862, 5.390181, 8.805834], [6.046338, 7.609119, 8.171145], [4.702982, 1.799546, 7.581273], [6.046338, 4.045531, 6.921386], [4.702659, 6.229373, 6.241432], [6.046338, 0.511004, 5.666431], [0.691828, 7.579823, 16.085125], [2.016147, 1.880208, 16.630629], [0.684329, 4.077457, 17.323515], [2.016147, 6.306445, 17.976207], [0.68474, 0.476846, 18.55276], [2.016147, 2.708851, 19.192013], [0.684506, 4.942799, 19.828068], [2.016147, 7.196245, 20.423028], [6.046338, 1.367563, 0.314126], [7.392728, 3.587887, 0.954442], [6.046338, 5.835369, 1.541563], [7.390174, 0.024307, 2.198317], [6.046338, 2.216675, 2.868285], [7.391085, 4.550367, 3.465864], [6.046338, 6.708816, 4.013956], [7.388461, 2.668218, 5.105112], [7.389589, 5.441036, 15.501563], [0.673103, 1.384518, 14.415458], [7.38976, 3.551182, 13.868662], [0.676958, 5.886268, 13.278018], [7.389768, 8.072949, 12.598615], [0.673868, 2.262041, 11.946844], [7.38959, 4.51033, 11.352518], [0.672711, 6.728991, 10.714888], [7.389957, 0.893238, 10.067713], [0.67315, 3.168027, 9.458161], [7.389814, 5.390181, 8.805834], [0.672865, 7.608968, 8.170886], [7.389694, 1.799546, 7.581273], [0.672779, 4.045433, 6.922368], [7.390017, 6.229373, 6.241432], [0.672737, 0.512542, 5.664687]]}, "relaxed_by_dft_angstrom": {"symbols": ["Rh", "Rh", "Rh", "Rh", "Rh", "Rh", "Rh", "Rh", "Rh", "Rh", "Rh", "Rh", "Rh", "Rh", "Rh", "Rh", "Rh", "Rh", "Rh", "Rh", "Rh", "Rh", "Rh", "Rh", "Rh", "Rh", "Rh", "Rh", "Rh", "Rh", "Rh", "Rh", "Rh", "Rh", "Rh", "Rh", "Rh", "Rh", "Rh", "Rh", "Rh", "Rh", "Rh", "Rh", "Rh", "Rh", "Rh", "Rh", "Rh", "Rh", "Rh", "Rh", "Rh", "Rh", "Rh", "Rh", "Rh", "Rh", "Rh", "Rh", "Rh", "Rh", "Rh", "Rh", "Rh", "Rh", "Rh", "Co", "Rh", "Rh", "Rh", "Rh", "Rh", "Rh", "Rh", "Rh", "Rh", "Rh", "Rh", "Rh", "Rh", "Rh", "Rh", "Rh", "Rh", "Rh", "Rh", "Rh", "Rh", "Rh", "Rh", "Rh", "Rh", "Rh", "Rh", "Rh"], "cell": [[8.060381, 0.0, 0.0], [0.0, 8.060381, 0.0], [0.0, 0.0, 20.782022]], "positions": [[3.338883, 7.571205, 16.068322], [4.705834, 1.866918, 16.634691], [3.348323, 4.068749, 17.323589], [4.671667, 6.302418, 17.967362], [3.349689, 0.473694, 18.549055], [4.706311, 2.714856, 19.194638], [3.348281, 4.940442, 19.826215], [4.700986, 7.201367, 20.447042], [0.675479, 1.368952, 0.313661], [2.016147, 3.586562, 0.952371], [0.675591, 5.834938, 1.540351], [2.016147, 0.024596, 2.202372], [0.673052, 2.205942, 2.881024], [2.016147, 4.547866, 3.459536], [0.673726, 6.709022, 4.015075], [2.016147, 2.672901, 5.107238], [2.016147, 5.433224, 15.531218], [3.359472, 1.393411, 14.417977], [2.016147, 3.553136, 13.869929], [3.356786, 5.890271, 13.281092], [2.016147, 8.075041, 12.60318], [3.359693, 2.263408, 11.944942], [2.016147, 4.512694, 11.356936], [3.358879, 6.731012, 10.717801], [2.016147, 0.89367, 10.068952], [3.358878, 3.169582, 9.457861], [2.016147, 5.391794, 8.807089], [3.359542, 7.610086, 8.171309], [2.016147, 1.800849, 7.582243], [3.359377, 4.048748, 6.923207], [2.016147, 6.232232, 6.242692], [3.359592, 0.514629, 5.664856], [6.046338, 7.59202, 16.060855], [7.386841, 1.866918, 16.634691], [6.046338, 4.056297, 17.315695], [7.421008, 6.302418, 17.967362], [6.046338, 0.485657, 18.555725], [7.386365, 2.714856, 19.194638], [6.046338, 4.924732, 19.837335], [7.39169, 7.201367, 20.447042], [3.356816, 1.368952, 0.313661], [4.700504, 3.584417, 0.959982], [3.356704, 5.834938, 1.540351], [4.701324, 0.023668, 2.198315], [3.359243, 2.205942, 2.881024], [4.701577, 4.551689, 3.467294], [3.358569, 6.709022, 4.015075], [4.70463, 2.671135, 5.106567], [4.702619, 5.433223, 15.504818], [6.046338, 1.396761, 14.409699], [4.70409, 3.554424, 13.858566], [6.046338, 5.893721, 13.279404], [4.703219, 8.075463, 12.600587], [6.046338, 2.263263, 11.940705], [4.703496, 4.51263, 11.352246], [6.046338, 6.730758, 10.716986], [4.702483, 0.893579, 10.067187], [6.046338, 3.169499, 9.455931], [4.703149, 5.392183, 8.807346], [6.046338, 7.610685, 8.172099], [4.702646, 1.800652, 7.581841], [6.046338, 4.048435, 6.92158], [4.703016, 6.231099, 6.24166], [6.046338, 0.513229, 5.666781], [0.693412, 7.571205, 16.068322], [2.016147, 1.876029, 16.632223], [0.683972, 4.068749, 17.323589], [2.016147, 6.318203, 17.97959], [0.682606, 0.473694, 18.549055], [2.016147, 2.707407, 19.192269], [0.684013, 4.940442, 19.826215], [2.016147, 7.197575, 20.4311], [6.046338, 1.364458, 0.312265], [7.392172, 3.584417, 0.959982], [6.046338, 5.8347, 1.540529], [7.391352, 0.023668, 2.198315], [6.046338, 2.217638, 2.867448], [7.391099, 4.551689, 3.467294], [6.046338, 6.709799, 4.014193], [7.388046, 2.671135, 5.106567], [7.390057, 5.433223, 15.504818], [0.672823, 1.393411, 14.417977], [7.388585, 3.554424, 13.858566], [0.675509, 5.890271, 13.281092], [7.389457, 8.075463, 12.600587], [0.672602, 2.263408, 11.944942], [7.38918, 4.51263, 11.352246], [0.673415, 6.731012, 10.717801], [7.390193, 0.893579, 10.067187], [0.673417, 3.169582, 9.457861], [7.389526, 5.392183, 8.807346], [0.672753, 7.610086, 8.171309], [7.39003, 1.800652, 7.581841], [0.672918, 4.048748, 6.923207], [7.38966, 6.231099, 6.24166], [0.672703, 0.514629, 5.664856]]}}, {"cell": "Σ9(221) tilt boundary with one Co", "site": "in place of one Rh, 0.0 Å from site 2, with like sites only 2.69 Å apart, 10 neighbours at 2.45–2.77 Å and the next at 3.32, +2.2 µB", "energy_from_the_grain_eV": -0.031, "dft_version": "0.2.0", "k_mesh": [4, 4, 2], "energy_eV": -614572.479229939, "stress_GPa": [[0.6804, -0.0, 0.0], [-0.0, -0.1159, -0.2081], [0.0, -0.2081, -0.3435]], "total_site_moment_bohr_magnetons": 3.52, "start_made_by": "relaxation in the learned potential PET-OMat", "start_angstrom": {"symbols": ["Rh", "Rh", "Rh", "Rh", "Rh", "Rh", "Rh", "Rh", "Rh", "Rh", "Rh", "Rh", "Rh", "Rh", "Rh", "Rh", "Rh", "Rh", "Rh", "Rh", "Rh", "Rh", "Rh", "Rh", "Rh", "Rh", "Rh", "Rh", "Rh", "Rh", "Rh", "Rh", "Rh", "Rh", "Rh", "Rh", "Rh", "Rh", "Rh", "Rh", "Rh", "Rh", "Rh", "Rh", "Rh", "Rh", "Rh", "Rh", "Rh", "Rh", "Rh", "Rh", "Rh", "Rh", "Rh", "Rh", "Rh", "Rh", "Rh", "Rh", "Rh", "Rh", "Rh", "Rh", "Co", "Rh", "Rh", "Rh", "Rh", "Rh", "Rh", "Rh", "Rh", "Rh", "Rh", "Rh", "Rh", "Rh", "Rh", "Rh", "Rh", "Rh", "Rh", "Rh", "Rh", "Rh", "Rh", "Rh", "Rh", "Rh", "Rh", "Rh", "Rh", "Rh", "Rh", "Rh"], "cell": [[8.060381, 0.0, 0.0], [0.0, 8.060381, 0.0], [0.0, 0.0, 20.782022]], "positions": [[3.33477, 7.608647, 16.075489], [4.702941, 1.89845, 16.614305], [3.355281, 4.085047, 17.297214], [4.702941, 6.314927, 17.963943], [3.361705, 0.516028, 18.555853], [4.702941, 2.734991, 19.180024], [3.359982, 4.9521, 19.841444], [4.702941, 7.225887, 20.449035], [0.672751, 1.394464, 0.31901], [2.016271, 3.609706, 0.953011], [0.672751, 5.854898, 1.54316], [2.01673, 0.042837, 2.200271], [0.672751, 2.227843, 2.867633], [2.0158, 4.560807, 3.475999], [0.672751, 6.722755, 4.012101], [2.015527, 2.654549, 5.102641], [1.985334, 5.496628, 15.491475], [3.357365, 1.366959, 14.40456], [2.009053, 3.52653, 13.905824], [3.355729, 5.855693, 13.266417], [2.016252, 8.046935, 12.599016], [3.359049, 2.245877, 11.951072], [2.016319, 4.481959, 11.355894], [3.360057, 6.705287, 10.713304], [2.01534, 0.875054, 10.074512], [3.35923, 3.148742, 9.459387], [2.016096, 5.370367, 8.80518], [3.359392, 7.590559, 8.173923], [2.016084, 1.783889, 7.586041], [3.359779, 4.028547, 6.922486], [2.015874, 6.209963, 6.236], [3.359264, 0.501595, 5.678061], [6.071113, 7.608647, 16.075489], [7.388954, 1.893349, 16.61763], [6.050601, 4.085047, 17.297214], [7.406093, 6.33314, 17.961013], [6.044177, 0.516028, 18.555853], [7.392309, 2.732517, 19.18398], [6.045901, 4.9521, 19.841444], [7.391923, 7.230512, 20.448032], [3.359378, 1.391327, 0.312489], [4.702941, 3.612039, 0.946398], [3.358819, 5.855352, 1.545602], [4.702941, 0.043126, 2.199656], [3.360859, 2.23004, 2.868996], [4.702941, 4.559792, 3.473225], [3.359798, 6.72244, 4.012803], [4.702941, 2.654733, 5.102759], [4.702941, 5.468788, 15.49031], [6.048518, 1.366959, 14.40456], [4.702941, 3.53278, 13.889676], [6.050154, 5.855693, 13.266417], [4.702941, 8.046208, 12.599701], [6.046833, 2.245877, 11.951072], [4.702941, 4.48555, 11.354208], [6.045825, 6.705287, 10.713304], [4.702941, 0.874693, 10.072797], [6.046653, 3.148742, 9.459387], [4.702941, 5.3705, 8.804784], [6.046491, 7.590559, 8.173923], [4.702941, 1.783662, 7.584917], [6.046103, 4.028547, 6.922486], [4.702941, 6.211317, 6.236524], [6.046618, 0.501595, 5.678061], [0.672751, 7.60265, 16.116419], [2.016929, 1.893349, 16.61763], [0.672751, 4.081807, 17.302219], [1.99979, 6.33314, 17.961013], [0.672751, 0.5108, 18.525294], [2.013574, 2.732517, 19.18398], [0.672751, 4.95092, 19.838892], [2.01396, 7.230512, 20.448032], [6.046505, 1.391327, 0.312489], [7.389612, 3.609706, 0.953011], [6.047064, 5.855352, 1.545602], [7.389152, 0.042837, 2.200271], [6.045023, 2.23004, 2.868996], [7.390082, 4.560807, 3.475999], [6.046084, 6.72244, 4.012803], [7.390355, 2.654549, 5.102641], [7.420548, 5.496628, 15.491475], [0.672751, 1.307249, 14.447183], [7.396829, 3.52653, 13.905824], [0.672751, 5.854109, 13.250015], [7.38963, 8.046935, 12.599016], [0.672751, 2.240479, 11.969727], [7.389563, 4.481959, 11.355894], [0.672751, 6.7063, 10.711816], [7.390543, 0.875054, 10.074512], [0.672751, 3.146711, 9.465259], [7.389787, 5.370367, 8.80518], [0.672751, 7.59053, 8.172866], [7.389798, 1.783889, 7.586041], [0.672751, 4.026596, 6.926305], [7.390009, 6.209963, 6.236], [0.672751, 0.501525, 5.677739]]}, "relaxed_by_dft_angstrom": {"symbols": ["Rh", "Rh", "Rh", "Rh", "Rh", "Rh", "Rh", "Rh", "Rh", "Rh", "Rh", "Rh", "Rh", "Rh", "Rh", "Rh", "Rh", "Rh", "Rh", "Rh", "Rh", "Rh", "Rh", "Rh", "Rh", "Rh", "Rh", "Rh", "Rh", "Rh", "Rh", "Rh", "Rh", "Rh", "Rh", "Rh", "Rh", "Rh", "Rh", "Rh", "Rh", "Rh", "Rh", "Rh", "Rh", "Rh", "Rh", "Rh", "Rh", "Rh", "Rh", "Rh", "Rh", "Rh", "Rh", "Rh", "Rh", "Rh", "Rh", "Rh", "Rh", "Rh", "Rh", "Rh", "Co", "Rh", "Rh", "Rh", "Rh", "Rh", "Rh", "Rh", "Rh", "Rh", "Rh", "Rh", "Rh", "Rh", "Rh", "Rh", "Rh", "Rh", "Rh", "Rh", "Rh", "Rh", "Rh", "Rh", "Rh", "Rh", "Rh", "Rh", "Rh", "Rh", "Rh", "Rh"], "cell": [[8.060381, 0.0, 0.0], [0.0, 8.060381, 0.0], [0.0, 0.0, 20.782022]], "positions": [[3.338443, 7.600809, 16.058155], [4.702941, 1.885898, 16.621231], [3.357367, 4.075291, 17.304968], [4.702941, 6.312527, 17.962464], [3.357455, 0.504945, 18.554395], [4.702941, 2.722124, 19.185611], [3.363405, 4.94685, 19.842766], [4.702941, 7.220903, 20.449176], [0.672751, 1.395114, 0.332362], [2.016092, 3.607534, 0.955125], [0.672751, 5.854549, 1.541891], [2.017118, 0.039661, 2.204395], [0.672751, 2.223771, 2.872902], [2.015339, 4.558444, 3.469089], [0.672751, 6.715589, 4.014875], [2.016225, 2.662399, 5.104579], [1.987659, 5.468602, 15.494568], [3.358373, 1.386427, 14.405849], [2.014364, 3.538113, 13.873237], [3.356991, 5.866487, 13.274835], [2.014942, 8.054619, 12.605058], [3.360373, 2.245635, 11.943196], [2.016751, 4.491377, 11.351936], [3.360045, 6.713583, 10.716427], [2.014421, 0.878003, 10.072983], [3.359726, 3.153037, 9.457674], [2.0161, 5.376607, 8.807469], [3.359077, 7.594791, 8.171696], [2.016107, 1.786554, 7.585294], [3.359798, 4.035069, 6.923674], [2.015493, 6.215453, 6.238818], [3.359509, 0.506638, 5.671316], [6.06744, 7.600809, 16.058155], [7.384227, 1.880046, 16.629144], [6.048515, 4.075291, 17.304968], [7.401913, 6.327994, 17.961422], [6.048428, 0.504945, 18.554395], [7.391968, 2.725654, 19.189628], [6.042477, 4.94685, 19.842766], [7.394271, 7.226118, 20.448159], [3.358272, 1.384772, 0.316201], [4.702941, 3.606507, 0.948449], [3.35941, 5.854567, 1.546516], [4.702941, 0.041779, 2.203816], [3.361653, 2.227889, 2.874363], [4.702941, 4.555061, 3.467428], [3.360092, 6.71566, 4.015932], [4.702941, 2.663014, 5.107006], [4.702941, 5.452987, 15.497351], [6.04751, 1.386427, 14.405849], [4.702941, 3.541843, 13.871367], [6.048892, 5.866487, 13.274835], [4.702941, 8.053041, 12.602199], [6.04551, 2.245635, 11.943196], [4.702941, 4.494062, 11.353758], [6.045838, 6.713583, 10.716427], [4.702941, 0.877119, 10.069164], [6.046157, 3.153037, 9.457674], [4.702941, 5.376262, 8.808372], [6.046805, 7.594791, 8.171696], [4.702941, 1.785618, 7.583986], [6.046085, 4.035069, 6.923674], [4.702941, 6.217286, 6.240663], [6.046374, 0.506638, 5.671316], [0.672751, 7.581534, 16.097185], [2.021656, 1.880046, 16.629144], [0.672751, 4.070443, 17.304736], [2.00397, 6.327994, 17.961422], [0.672751, 0.506173, 18.527448], [2.013914, 2.725654, 19.189628], [0.672751, 4.948187, 19.836412], [2.011611, 7.226118, 20.448159], [6.047611, 1.384772, 0.316201], [7.38979, 3.607534, 0.955125], [6.046472, 5.854567, 1.546516], [7.388765, 0.039661, 2.204395], [6.04423, 2.227889, 2.874363], [7.390544, 4.558444, 3.469089], [6.04579, 6.71566, 4.015932], [7.389657, 2.662399, 5.104579], [7.418223, 5.468602, 15.494568], [0.672751, 1.335662, 14.450854], [7.391519, 3.538113, 13.873237], [0.672751, 5.862466, 13.256494], [7.390941, 8.054619, 12.605058], [0.672751, 2.244861, 11.964928], [7.389131, 4.491377, 11.351936], [0.672751, 6.713667, 10.7156], [7.391462, 0.878003, 10.072983], [0.672751, 3.151139, 9.461851], [7.389782, 5.376607, 8.807469], [0.672751, 7.595162, 8.173287], [7.389775, 1.786554, 7.585294], [0.672751, 4.033043, 6.926099], [7.39039, 6.215453, 6.238818], [0.672751, 0.506399, 5.67244]]}}, {"cell": "clean Σ5(100) twist boundary", "k_mesh": [4, 4, 2], "energy_eV": -641516.1895458375, "stress_GPa": [[0.8023, 0.0, -0.0], [0.0, 0.8023, -0.0], [-0.0, -0.0, -0.1472]], "total_site_moment_bohr_magnetons": 0.0, "start_made_by": "relaxation in the learned potential PET-OMat", "start_angstrom": {"symbols": ["Rh", "Rh", "Rh", "Rh", "Rh", "Rh", "Rh", "Rh", "Rh", "Rh", "Rh", "Rh", "Rh", "Rh", "Rh", "Rh", "Rh", "Rh", "Rh", "Rh", "Rh", "Rh", "Rh", "Rh", "Rh", "Rh", "Rh", "Rh", "Rh", "Rh", "Rh", "Rh", "Rh", "Rh", "Rh", "Rh", "Rh", "Rh", "Rh", "Rh", "Rh", "Rh", "Rh", "Rh", "Rh", "Rh", "Rh", "Rh", "Rh", "Rh", "Rh", "Rh", "Rh", "Rh", "Rh", "Rh", "Rh", "Rh", "Rh", "Rh", "Rh", "Rh", "Rh", "Rh", "Rh", "Rh", "Rh", "Rh", "Rh", "Rh", "Rh", "Rh", "Rh", "Rh", "Rh", "Rh", "Rh", "Rh", "Rh", "Rh", "Rh", "Rh", "Rh", "Rh", "Rh", "Rh", "Rh", "Rh", "Rh", "Rh", "Rh", "Rh", "Rh", "Rh", "Rh", "Rh", "Rh", "Rh", "Rh", "Rh"], "cell": [[8.060381, -2.686794, 0.0], [2.686794, 8.060381, 0.0], [0.0, 0.0, 19.503282]], "positions": [[8.083359, 2.701958, 15.791338], [2.668111, 2.695696, 15.791338], [2.692072, 5.36479, 15.791338], [8.062528, -2.67476, 15.519738], [8.059397, 0.032864, 15.791338], [9.422802, 4.045449, 17.599945], [4.035563, 4.025347, 17.599945], [6.715907, 1.372307, 17.599945], [1.328668, 1.352205, 17.599945], [1.345544, 4.042224, 17.627482], [0.002148, 0.012033, 0.010569], [8.048191, 0.004111, 0.010569], [8.054606, 2.713164, 0.010569], [2.696864, 2.68449, 0.010569], [2.703279, 5.393543, 0.010569], [1.328668, 1.352205, 1.924476], [1.345544, 4.042224, 1.896938], [9.422802, 4.045449, 1.924476], [4.035563, 4.025347, 1.924476], [6.715907, 1.372307, 1.924476], [2.668111, 2.695696, 3.733082], [2.692072, 5.36479, 3.733082], [5.375735, 2.698827, 4.004682], [8.059397, 0.032864, 3.733082], [8.083359, 2.701958, 3.733082], [2.972624, 6.206444, 13.484723], [7.778846, -0.80879, 13.484723], [7.241705, 2.98251, 13.484723], [9.405925, 1.35543, 13.756323], [3.509765, 2.415144, 13.484723], [7.537876, 1.098317, 11.676117], [1.602657, 2.174174, 11.676117], [9.148812, 3.22348, 11.676117], [3.213594, 4.299337, 11.676117], [5.375735, 2.698827, 11.64858], [9.405925, 1.35543, 9.76221], [3.480039, 2.423431, 9.76221], [2.964337, 6.176718, 9.76221], [7.787133, -0.779064, 9.76221], [7.271431, 2.974223, 9.76221], [3.213594, 4.299337, 7.848304], [8.062528, -2.67476, 7.875841], [7.537876, 1.098317, 7.848304], [1.602657, 2.174174, 7.848304], [9.148812, 3.22348, 7.848304], [7.778846, -0.80879, 6.039697], [7.241705, 2.98251, 6.039697], [9.405925, 1.35543, 5.768097], [3.509765, 2.415144, 6.039697], [2.972624, 6.206444, 6.039697], [2.709772, 0.015165, 15.791338], [8.041698, 5.382489, 15.791338], [5.378866, -0.008797, 15.791338], [5.375735, 2.698827, 15.519738], [5.372603, 5.406451, 15.791338], [4.049214, 1.358655, 17.599945], [6.722357, -1.34824, 17.599945], [4.029113, 6.745894, 17.599945], [6.702255, 4.038999, 17.599945], [4.032338, -1.331364, 17.627482], [5.375735, 2.698827, 0.010569], [5.361397, 5.377698, 0.010569], [2.681018, 0.026371, 0.010569], [8.070451, 5.371283, 0.010569], [5.390072, 0.019956, 0.010569], [6.702255, 4.038999, 1.924476], [4.032338, -1.331364, 1.896938], [4.049214, 1.358655, 1.924476], [6.722357, -1.34824, 1.924476], [4.029113, 6.745894, 1.924476], [8.041698, 5.382489, 3.733082], [5.378866, -0.008797, 3.733082], [8.062528, -2.67476, 4.004682], [5.372603, 5.406451, 3.733082], [2.709772, 0.015165, 3.733082], [5.659418, 0.832857, 13.484723], [5.092052, 4.564797, 13.484723], [1.868117, 0.295716, 13.484723], [4.032338, -1.331364, 13.756323], [8.883352, 5.101938, 13.484723], [4.851082, 6.471904, 11.676117], [6.976245, 4.860968, 11.676117], [3.775225, 0.536686, 11.676117], [5.900388, -1.07425, 11.676117], [8.062528, -2.67476, 11.64858], [4.032338, -1.331364, 9.76221], [8.853626, 5.110225, 9.76221], [5.65113, 0.803131, 9.76221], [5.100339, 4.594523, 9.76221], [1.897844, 0.287429, 9.76221], [5.900388, -1.07425, 7.848304], [5.375735, 2.698827, 7.875841], [4.851082, 6.471904, 7.848304], [6.976245, 4.860968, 7.848304], [3.775225, 0.536686, 7.848304], [5.092052, 4.564797, 6.039697], [1.868117, 0.295716, 6.039697], [4.032338, -1.331364, 5.768097], [8.883352, 5.101938, 6.039697], [5.659418, 0.832857, 6.039697]]}, "relaxed_by_dft_angstrom": {"symbols": ["Rh", "Rh", "Rh", "Rh", "Rh", "Rh", "Rh", "Rh", "Rh", "Rh", "Rh", "Rh", "Rh", "Rh", "Rh", "Rh", "Rh", "Rh", "Rh", "Rh", "Rh", "Rh", "Rh", "Rh", "Rh", "Rh", "Rh", "Rh", "Rh", "Rh", "Rh", "Rh", "Rh", "Rh", "Rh", "Rh", "Rh", "Rh", "Rh", "Rh", "Rh", "Rh", "Rh", "Rh", "Rh", "Rh", "Rh", "Rh", "Rh", "Rh", "Rh", "Rh", "Rh", "Rh", "Rh", "Rh", "Rh", "Rh", "Rh", "Rh", "Rh", "Rh", "Rh", "Rh", "Rh", "Rh", "Rh", "Rh", "Rh", "Rh", "Rh", "Rh", "Rh", "Rh", "Rh", "Rh", "Rh", "Rh", "Rh", "Rh", "Rh", "Rh", "Rh", "Rh", "Rh", "Rh", "Rh", "Rh", "Rh", "Rh", "Rh", "Rh", "Rh", "Rh", "Rh", "Rh", "Rh", "Rh", "Rh", "Rh"], "cell": [[8.060381, -2.686794, 0.0], [2.686794, 8.060381, 0.0], [0.0, 0.0, 19.503282]], "positions": [[8.09272, 2.694908, 15.78222], [2.65875, 2.702746, 15.78222], [2.685023, 5.35543, 15.78222], [8.062528, -2.674761, 15.528626], [8.066447, 0.042224, 15.78222], [9.417969, 4.045945, 17.601695], [4.03606, 4.030181, 17.601695], [6.71541, 1.367473, 17.601695], [1.333501, 1.351709, 17.601695], [1.345544, 4.042224, 17.639641], [0.002147, 0.012033, 0.010569], [8.04953, 7.3e-05, 0.010569], [8.050569, 2.711825, 0.010569], [2.700901, 2.685829, 0.010569], [2.701939, 5.397581, 0.010569], [1.333501, 1.351709, 1.922726], [1.345544, 4.042224, 1.884779], [9.417969, 4.045945, 1.922726], [4.03606, 4.030181, 1.922726], [6.71541, 1.367473, 1.922726], [2.65875, 2.702746, 3.7422], [2.685023, 5.35543, 3.7422], [5.375735, 2.698827, 3.995795], [8.066447, 0.042224, 3.7422], [8.09272, 2.694908, 3.7422], [2.9726, 6.218163, 13.493841], [7.778869, -0.820509, 13.493841], [7.229986, 2.982486, 13.493841], [9.405925, 1.35543, 13.747436], [3.521483, 2.415168, 13.493841], [7.535373, 1.094152, 11.674367], [1.606822, 2.171672, 11.674367], [9.144648, 3.225982, 11.674367], [3.216097, 4.303502, 11.674367], [5.375735, 2.698827, 11.63642], [9.405925, 1.35543, 9.76221], [3.477612, 2.426925, 9.76221], [2.960843, 6.174292, 9.76221], [7.790626, -0.776638, 9.76221], [7.273857, 2.970729, 9.76221], [3.216097, 4.303502, 7.850054], [8.062528, -2.674761, 7.888], [7.535373, 1.094152, 7.850054], [1.606822, 2.171672, 7.850054], [9.144648, 3.225982, 7.850054], [7.778869, -0.820509, 6.030579], [7.229986, 2.982486, 6.030579], [9.405925, 1.35543, 5.776985], [3.521483, 2.415168, 6.030579], [2.9726, 6.218163, 6.030579], [2.719132, 0.008115, 15.78222], [8.032337, 5.389539, 15.78222], [5.371816, -0.018158, 15.78222], [5.375735, 2.698827, 15.528626], [5.379654, 5.415812, 15.78222], [4.044381, 1.359152, 17.601695], [6.722853, -1.343407, 17.601695], [4.028616, 6.741061, 17.601695], [6.707088, 4.038502, 17.601695], [4.032338, -1.331364, 17.639641], [5.375735, 2.698827, 0.010569], [5.362737, 5.373661, 0.010569], [2.676981, 0.025032, 0.010569], [8.074489, 5.372622, 0.010569], [5.388733, 0.023993, 0.010569], [6.707088, 4.038502, 1.922726], [4.032338, -1.331364, 1.884779], [4.044381, 1.359152, 1.922726], [6.722853, -1.343407, 1.922726], [4.028616, 6.741061, 1.922726], [8.032337, 5.389539, 3.7422], [5.371816, -0.018158, 3.7422], [8.062528, -2.674761, 3.995795], [5.379654, 5.415812, 3.7422], [2.719132, 0.008115, 3.7422], [5.659394, 0.844576, 13.493841], [5.092076, 4.553078, 13.493841], [1.856399, 0.295693, 13.493841], [4.032338, -1.331364, 13.747436], [8.895071, 5.101961, 13.493841], [4.84858, 6.46774, 11.674367], [6.98041, 4.858465, 11.674367], [3.77106, 0.539189, 11.674367], [5.90289, -1.070086, 11.674367], [8.062528, -2.674761, 11.63642], [4.032338, -1.331364, 9.76221], [8.8512, 5.113719, 9.76221], [5.647637, 0.800705, 9.76221], [5.103833, 4.596949, 9.76221], [1.90027, 0.283935, 9.76221], [5.90289, -1.070086, 7.850054], [5.375735, 2.698827, 7.888], [4.84858, 6.46774, 7.850054], [6.98041, 4.858465, 7.850054], [3.77106, 0.539189, 7.850054], [5.092076, 4.553078, 6.030579], [1.856399, 0.295693, 6.030579], [4.032338, -1.331364, 5.776985], [8.895071, 5.101961, 6.030579], [5.659394, 0.844576, 6.030579]]}}, {"cell": "Σ5(100) twist boundary with one Co", "site": "in place of one Rh, 0.1 Å from site 1, with like sites only 2.46 Å apart, 10 neighbours at 2.41–2.77 Å and the next at 3.50, +2.2 µB", "energy_from_the_grain_eV": -0.136, "dft_version": "0.2.0", "k_mesh": [4, 4, 2], "energy_eV": -640232.3813531342, "stress_GPa": [[1.1344, -0.024, -0.242], [-0.024, 1.2277, -0.1475], [-0.242, -0.1475, 0.3316]], "total_site_moment_bohr_magnetons": 4.67, "start_made_by": "relaxation in the learned potential PET-OMat", "start_angstrom": {"symbols": ["Rh", "Rh", "Rh", "Rh", "Rh", "Rh", "Rh", "Rh", "Rh", "Rh", "Rh", "Rh", "Rh", "Rh", "Rh", "Rh", "Rh", "Rh", "Rh", "Rh", "Rh", "Rh", "Rh", "Rh", "Rh", "Rh", "Rh", "Rh", "Rh", "Rh", "Rh", "Rh", "Rh", "Rh", "Rh", "Rh", "Rh", "Rh", "Rh", "Rh", "Rh", "Rh", "Rh", "Rh", "Rh", "Rh", "Rh", "Rh", "Rh", "Rh", "Rh", "Rh", "Rh", "Rh", "Rh", "Rh", "Rh", "Rh", "Rh", "Rh", "Rh", "Rh", "Rh", "Rh", "Rh", "Rh", "Rh", "Rh", "Rh", "Rh", "Rh", "Rh", "Rh", "Rh", "Co", "Rh", "Rh", "Rh", "Rh", "Rh", "Rh", "Rh", "Rh", "Rh", "Rh", "Rh", "Rh", "Rh", "Rh", "Rh", "Rh", "Rh", "Rh", "Rh", "Rh", "Rh", "Rh", "Rh", "Rh", "Rh"], "cell": [[8.060381, -2.686794, 0.0], [2.686794, 8.060381, 0.0], [0.0, 0.0, 19.503282]], "positions": [[8.080965, 2.686061, 15.793284], [2.64836, 2.695587, 15.785385], [2.670631, 5.352475, 15.788454], [8.054233, -2.677674, 15.537033], [8.054577, 0.036703, 15.791855], [9.401195, 4.04098, 17.614681], [4.022523, 4.024389, 17.609132], [6.705939, 1.356286, 17.615923], [1.322053, 1.345429, 17.612199], [1.33572, 4.036189, 17.65204], [-0.013804, 0.003044, 0.021975], [8.033914, -0.009585, 0.023706], [8.036611, 2.704647, 0.025398], [2.687476, 2.67535, 0.02403], [2.684286, 5.38253, 0.020022], [1.327145, 1.324544, 1.948561], [1.334852, 4.023006, 1.898247], [9.407454, 4.038383, 1.933914], [4.01927, 4.016194, 1.945956], [6.691622, 1.360903, 1.933178], [2.627646, 2.647494, 3.772305], [2.669506, 5.334686, 3.7506], [5.363825, 2.703022, 3.995813], [8.040016, 0.035189, 3.74489], [8.079573, 2.685404, 3.74217], [2.985347, 6.228934, 13.502083], [7.791551, -0.808712, 13.49448], [7.243047, 2.996854, 13.497718], [9.412211, 1.363517, 13.752991], [3.53353, 2.431477, 13.497225], [7.546964, 1.107604, 11.675532], [1.61988, 2.185383, 11.676232], [9.159956, 3.23946, 11.676644], [3.230065, 4.317112, 11.676294], [5.39083, 2.714152, 11.637122], [9.423319, 1.370355, 9.762429], [3.493024, 2.440552, 9.762734], [2.97775, 6.191763, 9.76163], [7.807231, -0.762977, 9.761351], [7.293046, 2.986076, 9.763023], [3.233776, 4.32218, 7.85297], [8.091684, -2.658209, 7.876654], [7.552004, 1.106655, 7.85015], [1.626181, 2.181855, 7.844538], [9.165057, 3.242267, 7.848248], [7.795874, -0.810863, 6.034367], [7.244345, 2.999418, 6.033511], [9.417214, 1.367597, 5.786654], [3.548808, 2.439382, 6.04009], [2.996327, 6.235871, 6.021005], [2.70804, -0.000319, 15.793225], [8.020294, 5.380329, 15.787104], [5.359863, -0.023667, 15.788393], [5.369299, 2.693203, 15.535778], [5.366206, 5.408622, 15.790599], [4.032278, 1.351933, 17.612203], [6.709257, -1.349668, 17.609741], [4.013777, 6.734126, 17.612819], [6.691558, 4.027255, 17.613389], [4.018403, -1.34167, 17.650797], [5.360248, 2.696096, 0.019527], [5.344431, 5.366717, 0.025862], [2.660946, 0.017177, 0.018407], [8.060834, 5.36556, 0.023558], [5.37117, 0.016895, 0.023425], [6.686378, 4.036992, 1.937353], [4.003349, -1.326254, 1.90194], [4.011963, 1.337902, 1.945249], [6.703689, -1.349191, 1.934923], [4.021764, 6.745044, 1.948046], [8.020623, 5.385307, 3.755741], [5.326188, -0.02108, 3.75312], [8.091475, -2.688741, 3.982495], [5.366778, 5.451113, 3.757679], [2.713994, -0.015963, 3.711269], [5.671082, 0.856244, 13.501298], [5.10666, 4.565204, 13.493131], [1.868955, 0.310686, 13.499721], [4.04039, -1.323652, 13.753367], [8.906918, 5.116684, 13.497725], [4.862325, 6.481616, 11.677556], [6.997151, 4.873064, 11.673621], [3.784407, 0.554221, 11.677309], [5.916771, -1.056888, 11.676037], [8.078177, -2.66151, 11.639936], [4.047959, -1.312803, 9.761036], [8.872896, 5.129273, 9.758859], [5.662208, 0.815429, 9.76391], [5.119308, 4.61558, 9.761507], [1.916537, 0.29768, 9.760906], [5.920538, -1.055327, 7.848743], [5.395784, 2.713062, 7.893166], [4.868697, 6.496326, 7.836086], [6.999101, 4.87633, 7.853185], [3.781363, 0.554429, 7.841619], [5.113704, 4.56881, 6.040215], [1.890965, 0.325153, 5.94737], [4.02626, -1.306288, 5.762755], [8.912216, 5.117832, 6.032452], [5.67419, 0.85627, 6.028272]]}, "relaxed_by_dft_angstrom": {"symbols": ["Rh", "Rh", "Rh", "Rh", "Rh", "Rh", "Rh", "Rh", "Rh", "Rh", "Rh", "Rh", "Rh", "Rh", "Rh", "Rh", "Rh", "Rh", "Rh", "Rh", "Rh", "Rh", "Rh", "Rh", "Rh", "Rh", "Rh", "Rh", "Rh", "Rh", "Rh", "Rh", "Rh", "Rh", "Rh", "Rh", "Rh", "Rh", "Rh", "Rh", "Rh", "Rh", "Rh", "Rh", "Rh", "Rh", "Rh", "Rh", "Rh", "Rh", "Rh", "Rh", "Rh", "Rh", "Rh", "Rh", "Rh", "Rh", "Rh", "Rh", "Rh", "Rh", "Rh", "Rh", "Rh", "Rh", "Rh", "Rh", "Rh", "Rh", "Rh", "Rh", "Rh", "Rh", "Co", "Rh", "Rh", "Rh", "Rh", "Rh", "Rh", "Rh", "Rh", "Rh", "Rh", "Rh", "Rh", "Rh", "Rh", "Rh", "Rh", "Rh", "Rh", "Rh", "Rh", "Rh", "Rh", "Rh", "Rh", "Rh"], "cell": [[8.060381, -2.686794, 0.0], [2.686794, 8.060381, 0.0], [0.0, 0.0, 19.503282]], "positions": [[8.075675, 2.684874, 15.793248], [2.645653, 2.692378, 15.783215], [2.665999, 5.352713, 15.787642], [8.050658, -2.676986, 15.541382], [8.047821, 0.035099, 15.792767], [9.397798, 4.039525, 17.612897], [4.018642, 4.021967, 17.60604], [6.700468, 1.356958, 17.614251], [1.317366, 1.344364, 17.612291], [1.330905, 4.033678, 17.64791], [-0.016683, 6.4e-05, 0.022818], [8.024756, -0.006833, 0.018917], [8.033438, 2.704239, 0.021778], [2.68256, 2.672668, 0.02223], [2.676134, 5.373916, 0.012521], [1.32349, 1.325189, 1.941858], [1.33241, 4.021623, 1.897643], [9.404562, 4.03675, 1.931234], [4.012729, 4.013287, 1.945157], [6.689596, 1.359336, 1.931446], [2.623207, 2.649973, 3.776361], [2.664379, 5.338475, 3.750731], [5.356944, 2.692714, 3.987151], [8.040003, 0.027192, 3.741943], [8.073418, 2.681759, 3.738926], [2.989646, 6.229186, 13.504264], [7.795688, -0.805748, 13.493348], [7.248569, 2.999164, 13.49687], [9.414771, 1.365315, 13.748988], [3.536621, 2.43496, 13.497682], [7.551458, 1.110095, 11.676922], [1.623405, 2.187175, 11.676656], [9.164035, 3.241059, 11.676964], [3.233812, 4.318802, 11.676009], [5.394422, 2.716183, 11.63896], [9.426872, 1.371978, 9.762065], [3.496023, 2.4415, 9.764242], [2.98124, 6.194952, 9.762833], [7.810271, -0.762219, 9.761327], [7.297615, 2.987398, 9.763561], [3.239432, 4.323888, 7.856792], [8.092506, -2.655829, 7.874491], [7.554425, 1.111599, 7.852271], [1.626958, 2.186933, 7.847168], [9.170728, 3.245089, 7.847797], [7.797223, -0.801909, 6.036658], [7.249661, 3.001873, 6.033257], [9.418619, 1.368158, 5.795208], [3.552763, 2.44443, 6.043754], [3.003093, 6.231677, 6.022817], [2.702062, -0.001683, 15.796346], [8.017664, 5.379609, 15.785145], [5.35662, -0.022497, 15.790021], [5.368092, 2.693057, 15.53756], [5.362215, 5.406901, 15.790268], [4.028497, 1.351126, 17.613334], [6.70502, -1.350995, 17.609629], [4.009568, 6.732073, 17.613681], [6.688114, 4.027552, 17.611589], [4.014719, -1.342075, 17.649601], [5.358912, 2.699205, 0.016545], [5.340326, 5.365994, 0.024909], [2.658184, 0.0153, 0.019378], [8.06068, 5.361559, 0.019306], [5.366436, 0.015767, 0.02455], [6.681072, 4.035683, 1.935041], [3.999308, -1.330972, 1.898989], [4.014051, 1.336948, 1.942602], [6.698786, -1.353451, 1.933139], [4.015974, 6.742122, 1.945569], [8.01033, 5.381249, 3.757312], [5.330927, -0.022255, 3.754266], [8.084715, -2.693696, 3.9746], [5.359765, 5.439628, 3.758813], [2.701231, -0.021163, 3.712584], [5.675477, 0.856022, 13.50337], [5.112189, 4.568303, 13.491368], [1.875162, 0.312969, 13.500664], [4.044039, -1.322422, 13.750037], [8.910687, 5.118324, 13.498944], [4.865944, 6.483073, 11.678052], [7.001182, 4.87483, 11.673028], [3.787791, 0.555658, 11.67827], [5.920552, -1.05488, 11.676804], [8.082204, -2.65963, 11.642971], [4.052072, -1.310958, 9.760942], [8.875979, 5.130701, 9.760894], [5.666665, 0.816884, 9.766015], [5.123169, 4.616523, 9.763053], [1.919523, 0.299306, 9.761588], [5.924622, -1.055135, 7.849603], [5.398054, 2.715483, 7.89479], [4.873684, 6.498875, 7.836442], [7.003928, 4.876905, 7.854725], [3.787701, 0.556626, 7.844385], [5.12169, 4.570455, 6.047447], [1.898384, 0.329224, 5.956878], [4.038315, -1.309617, 5.77174], [8.921026, 5.121133, 6.029465], [5.676888, 0.859813, 6.029336]]}}, {"cell": "Σ5(100) twist boundary with one Co", "site": "in place of one Rh, 0.0 Å from site 3, with like sites only 2.67 Å apart, 12 neighbours at 2.59–2.76 Å and the next at 3.76, +2.2 µB", "energy_from_the_grain_eV": -0.088, "dft_version": "0.2.0", "k_mesh": [4, 4, 2], "energy_eV": -640232.3342723047, "stress_GPa": [[1.1735, -0.0179, -0.0614], [-0.0179, 1.1555, 0.0118], [-0.0614, 0.0118, 0.2471]], "total_site_moment_bohr_magnetons": 4.78, "start_made_by": "relaxation in the learned potential PET-OMat", "start_angstrom": {"symbols": ["Rh", "Rh", "Rh", "Rh", "Rh", "Rh", "Rh", "Rh", "Rh", "Rh", "Rh", "Rh", "Rh", "Rh", "Rh", "Rh", "Rh", "Co", "Rh", "Rh", "Rh", "Rh", "Rh", "Rh", "Rh", "Rh", "Rh", "Rh", "Rh", "Rh", "Rh", "Rh", "Rh", "Rh", "Rh", "Rh", "Rh", "Rh", "Rh", "Rh", "Rh", "Rh", "Rh", "Rh", "Rh", "Rh", "Rh", "Rh", "Rh", "Rh", "Rh", "Rh", "Rh", "Rh", "Rh", "Rh", "Rh", "Rh", "Rh", "Rh", "Rh", "Rh", "Rh", "Rh", "Rh", "Rh", "Rh", "Rh", "Rh", "Rh", "Rh", "Rh", "Rh", "Rh", "Rh", "Rh", "Rh", "Rh", "Rh", "Rh", "Rh", "Rh", "Rh", "Rh", "Rh", "Rh", "Rh", "Rh", "Rh", "Rh", "Rh", "Rh", "Rh", "Rh", "Rh", "Rh", "Rh", "Rh", "Rh", "Rh"], "cell": [[8.060381, -2.686794, 0.0], [2.686794, 8.060381, 0.0], [0.0, 0.0, 19.503282]], "positions": [[8.091548, 2.698412, 15.790662], [2.656099, 2.701936, 15.793389], [2.684795, 5.356922, 15.790009], [8.064025, -2.673517, 15.538367], [8.067589, 0.045182, 15.789235], [9.418981, 4.050337, 17.610218], [4.036749, 4.036057, 17.613517], [6.716603, 1.369409, 17.611807], [1.33327, 1.354875, 17.613705], [1.345868, 4.048206, 17.651276], [-0.006768, 0.005565, 0.029651], [8.050305, 0.003847, 0.021136], [8.064166, 2.728087, 0.032938], [2.700015, 2.690341, 0.019132], [2.689566, 5.413695, 0.032895], [1.333156, 1.357458, 1.928756], [1.348473, 4.068364, 1.887396], [9.422589, 4.047818, 1.933524], [4.035307, 4.040173, 1.930614], [6.720362, 1.374821, 1.930532], [2.657189, 2.713918, 3.745449], [2.669573, 5.382364, 3.721039], [5.379877, 2.707836, 3.997737], [8.070396, 0.050977, 3.743151], [8.11059, 2.718196, 3.724891], [2.972026, 6.220761, 13.499506], [7.778909, -0.817772, 13.499633], [7.228735, 2.985637, 13.500481], [9.404706, 1.357935, 13.754702], [3.519963, 2.419123, 13.500486], [7.534579, 1.096777, 11.679106], [1.607056, 2.173875, 11.678751], [9.144641, 3.228818, 11.679066], [3.215787, 4.305882, 11.679119], [5.37534, 2.701332, 11.641128], [9.406038, 1.358521, 9.765039], [3.478128, 2.429026, 9.764548], [2.961018, 6.177617, 9.765014], [7.790474, -0.774194, 9.7644], [7.274266, 2.972531, 9.765063], [3.216826, 4.306668, 7.851302], [8.062297, -2.673656, 7.886297], [7.535502, 1.097167, 7.85118], [1.607272, 2.17399, 7.852452], [9.145981, 3.227926, 7.850094], [7.780141, -0.817341, 6.030667], [7.233021, 2.985618, 6.025874], [9.403332, 1.360795, 5.774699], [3.520978, 2.419091, 6.031616], [2.971729, 6.217639, 6.024798], [2.723422, 0.008179, 15.792381], [8.034395, 5.394253, 15.790896], [5.375909, -0.010461, 15.792773], [5.370087, 2.705216, 15.539053], [5.380004, 5.418378, 15.788925], [4.045307, 1.363631, 17.611465], [6.724467, -1.341126, 17.61323], [4.02827, 6.743436, 17.611914], [6.709587, 4.041899, 17.612965], [4.032941, -1.328708, 17.650952], [5.378682, 2.705428, 0.018279], [5.360185, 5.38057, 0.021421], [2.676834, 0.026241, 0.021242], [8.083439, 5.366392, 0.026561], [5.393365, 0.025854, 0.020151], [6.727247, 4.040678, 1.92561], [4.038834, -1.332128, 1.892868], [4.047698, 1.363904, 1.930841], [6.726051, -1.371008, 1.92947], [4.000248, 6.753797, 1.932838], [8.054954, 5.375154, 3.721652], [5.379476, -0.019962, 3.743768], [8.054325, -2.679915, 3.981209], [5.379528, 5.423135, 3.745453], [2.722379, 0.010981, 3.745683], [5.658098, 0.847281, 13.499873], [5.092513, 4.556658, 13.498944], [1.856693, 0.29835, 13.501396], [4.033149, -1.327725, 13.75543], [8.894142, 5.105669, 13.499441], [4.847656, 6.470879, 11.678323], [6.980403, 4.860643, 11.678518], [3.771001, 0.542139, 11.67883], [5.902268, -1.067716, 11.678701], [8.062223, -2.671606, 11.641149], [4.03231, -1.329074, 9.764542], [8.851734, 5.116145, 9.764936], [5.646979, 0.802994, 9.764379], [5.104143, 4.59959, 9.765247], [1.900094, 0.286511, 9.764864], [5.903231, -1.068862, 7.850093], [5.376797, 2.70112, 7.889139], [4.848068, 6.468925, 7.850778], [6.982605, 4.859403, 7.850564], [3.770869, 0.540195, 7.849362], [5.094261, 4.554936, 6.03214], [1.855719, 0.298322, 6.031826], [4.034448, -1.330576, 5.776663], [8.895823, 5.103319, 6.025678], [5.660067, 0.847704, 6.030381]]}, "relaxed_by_dft_angstrom": {"symbols": ["Rh", "Rh", "Rh", "Rh", "Rh", "Rh", "Rh", "Rh", "Rh", "Rh", "Rh", "Rh", "Rh", "Rh", "Rh", "Rh", "Rh", "Co", "Rh", "Rh", "Rh", "Rh", "Rh", "Rh", "Rh", "Rh", "Rh", "Rh", "Rh", "Rh", "Rh", "Rh", "Rh", "Rh", "Rh", "Rh", "Rh", "Rh", "Rh", "Rh", "Rh", "Rh", "Rh", "Rh", "Rh", "Rh", "Rh", "Rh", "Rh", "Rh", "Rh", "Rh", "Rh", "Rh", "Rh", "Rh", "Rh", "Rh", "Rh", "Rh", "Rh", "Rh", "Rh", "Rh", "Rh", "Rh", "Rh", "Rh", "Rh", "Rh", "Rh", "Rh", "Rh", "Rh", "Rh", "Rh", "Rh", "Rh", "Rh", "Rh", "Rh", "Rh", "Rh", "Rh", "Rh", "Rh", "Rh", "Rh", "Rh", "Rh", "Rh", "Rh", "Rh", "Rh", "Rh", "Rh", "Rh", "Rh", "Rh", "Rh"], "cell": [[8.060381, -2.686794, 0.0], [2.686794, 8.060381, 0.0], [0.0, 0.0, 19.503282]], "positions": [[8.087656, 2.700545, 15.790738], [2.6562, 2.703335, 15.792414], [2.685564, 5.358834, 15.790998], [8.066472, -2.670927, 15.543864], [8.066316, 0.04701, 15.787541], [9.41703, 4.051216, 17.612198], [4.039297, 4.035669, 17.610256], [6.713222, 1.366754, 17.609005], [1.33441, 1.360531, 17.610727], [1.345607, 4.050641, 17.649018], [-0.006842, 0.007907, 0.027031], [8.048856, 0.003039, 0.019763], [8.06129, 2.727146, 0.028013], [2.69586, 2.688395, 0.018675], [2.688368, 5.410691, 0.027659], [1.325416, 1.350146, 1.930063], [1.343984, 4.070309, 1.889548], [9.429822, 4.049379, 1.947485], [4.028282, 4.041507, 1.927435], [6.721333, 1.381376, 1.928092], [2.655982, 2.71007, 3.744327], [2.668598, 5.374909, 3.727722], [5.377932, 2.707671, 3.9916], [8.066857, 0.05006, 3.746073], [8.099423, 2.71818, 3.727748], [2.972651, 6.217842, 13.500069], [7.780603, -0.818406, 13.499055], [7.231357, 2.983045, 13.498982], [9.405765, 1.357267, 13.751291], [3.519919, 2.417362, 13.500493], [7.535265, 1.095626, 11.678732], [1.608136, 2.172621, 11.678035], [9.145658, 3.228094, 11.678814], [3.217372, 4.305049, 11.679478], [5.37642, 2.699646, 11.641608], [9.407661, 1.356928, 9.766068], [3.479264, 2.428344, 9.764198], [2.962469, 6.176085, 9.765178], [7.791874, -0.775796, 9.765029], [7.274953, 2.971983, 9.764823], [3.218324, 4.305054, 7.851323], [8.064004, -2.673253, 7.885453], [7.53682, 1.097493, 7.851894], [1.607465, 2.173564, 7.852776], [9.148919, 3.22591, 7.850631], [7.78265, -0.816348, 6.032498], [7.237029, 2.987528, 6.030354], [9.40661, 1.360284, 5.780992], [3.521739, 2.418166, 6.030023], [2.978092, 6.217992, 6.027147], [2.72271, 0.012434, 15.79251], [8.033913, 5.398047, 15.791894], [5.375983, -0.006488, 15.793576], [5.368646, 2.707037, 15.541498], [5.378068, 5.419444, 15.788064], [4.043173, 1.364947, 17.611859], [6.723866, -1.341108, 17.611115], [4.025772, 6.745834, 17.610971], [6.708924, 4.042128, 17.612548], [4.026734, -1.324982, 17.646619], [5.377027, 2.708156, 0.016721], [5.357312, 5.38221, 0.019473], [2.676, 0.025709, 0.021799], [8.080324, 5.367601, 0.021382], [5.395786, 0.026136, 0.019033], [6.728165, 4.044668, 1.926449], [4.042424, -1.332886, 1.892104], [4.045804, 1.364217, 1.928436], [6.72396, -1.37036, 1.931083], [3.999928, 6.750002, 1.935483], [8.046674, 5.383434, 3.729502], [5.377536, -0.014215, 3.7415], [8.052664, -2.67998, 3.973325], [5.37867, 5.421093, 3.747614], [2.720537, 0.008855, 3.746205], [5.658145, 0.844953, 13.499458], [5.094241, 4.557314, 13.498656], [1.859666, 0.295727, 13.499553], [4.035126, -1.326285, 13.749083], [8.894403, 5.104455, 13.501071], [4.84882, 6.469626, 11.678529], [6.980923, 4.85937, 11.678927], [3.772697, 0.540592, 11.677939], [5.904217, -1.069053, 11.677961], [8.063179, -2.672716, 11.642414], [4.03384, -1.331894, 9.763992], [8.853805, 5.115387, 9.764568], [5.647526, 0.801392, 9.763727], [5.105227, 4.5975, 9.764974], [1.901601, 0.285726, 9.764394], [5.904987, -1.069363, 7.849476], [5.377359, 2.699722, 7.88688], [4.850171, 6.468635, 7.852472], [6.983651, 4.85813, 7.851497], [3.772934, 0.540056, 7.849991], [5.095004, 4.555862, 6.033278], [1.860321, 0.29825, 6.033677], [4.036166, -1.328172, 5.783771], [8.896249, 5.104061, 6.028191], [5.663182, 0.846407, 6.030665]]}}, {"cell": "Σ5(100) twist boundary with one Co", "site": "in place of one Rh, 0.0 Å from site 4, 12 neighbours at 2.65–2.67 Å and the next at 3.79, +2.2 µB", "energy_from_the_grain_eV": 0.049, "dft_version": "0.2.0", "k_mesh": [4, 4, 2], "energy_eV": -640232.1970525173, "stress_GPa": [[1.216, 0.0, -0.0], [0.0, 1.216, -0.0], [-0.0, -0.0, 0.2372]], "total_site_moment_bohr_magnetons": 2.52, "start_made_by": "relaxation in the learned potential PET-OMat", "start_angstrom": {"symbols": ["Rh", "Rh", "Rh", "Rh", "Rh", "Rh", "Rh", "Rh", "Rh", "Rh", "Rh", "Rh", "Rh", "Rh", "Rh", "Rh", "Rh", "Rh", "Rh", "Rh", "Rh", "Rh", "Rh", "Rh", "Rh", "Rh", "Rh", "Rh", "Rh", "Rh", "Rh", "Rh", "Rh", "Rh", "Rh", "Rh", "Rh", "Rh", "Rh", "Rh", "Rh", "Rh", "Rh", "Rh", "Rh", "Rh", "Rh", "Rh", "Rh", "Rh", "Rh", "Rh", "Rh", "Rh", "Rh", "Rh", "Rh", "Rh", "Rh", "Rh", "Co", "Rh", "Rh", "Rh", "Rh", "Rh", "Rh", "Rh", "Rh", "Rh", "Rh", "Rh", "Rh", "Rh", "Rh", "Rh", "Rh", "Rh", "Rh", "Rh", "Rh", "Rh", "Rh", "Rh", "Rh", "Rh", "Rh", "Rh", "Rh", "Rh", "Rh", "Rh", "Rh", "Rh", "Rh", "Rh", "Rh", "Rh", "Rh", "Rh"], "cell": [[8.060381, -2.686794, 0.0], [2.686794, 8.060381, 0.0], [0.0, 0.0, 19.503282]], "positions": [[8.092629, 2.697692, 15.793569], [2.660275, 2.7069, 15.793569], [2.691777, 5.35483, 15.793327], [8.063245, -2.671292, 15.533933], [8.061127, 0.049762, 15.793327], [9.417282, 4.046261, 17.609064], [4.048033, 4.019698, 17.625052], [6.704872, 1.384893, 17.625052], [1.335623, 1.358331, 17.609064], [1.346261, 4.045693, 17.649338], [0.002864, 0.015502, 0.015311], [8.050553, 0.006364, 0.015311], [8.026958, 2.720755, 0.015311], [2.725946, 2.683837, 0.015311], [2.702351, 5.398227, 0.015311], [1.335623, 1.358331, 1.924841], [1.346261, 4.045693, 1.884567], [9.417282, 4.046261, 1.924841], [4.048033, 4.019698, 1.908854], [6.704872, 1.384893, 1.908854], [2.660275, 2.7069, 3.740336], [2.691777, 5.35483, 3.740578], [5.376452, 2.702296, 3.993954], [8.061127, 0.049762, 3.740578], [8.092629, 2.697692, 3.740336], [2.970673, 6.220759, 13.50294], [7.78223, -0.816168, 13.50294], [7.230648, 2.98677, 13.502835], [9.406642, 1.358899, 13.753618], [3.522255, 2.417821, 13.502835], [7.536432, 1.097821, 11.681004], [1.608167, 2.174064, 11.681145], [9.144737, 3.230527, 11.681145], [3.216473, 4.306771, 11.681004], [5.376452, 2.702296, 11.643247], [9.406642, 1.358899, 9.766952], [3.478627, 2.429846, 9.766952], [2.961288, 6.177724, 9.766952], [7.791615, -0.773133, 9.766952], [7.274277, 2.974745, 9.766952], [3.216473, 4.306771, 7.852902], [8.063245, -2.671292, 7.891136], [7.536432, 1.097821, 7.852902], [1.608167, 2.174064, 7.852761], [9.144737, 3.230527, 7.852761], [7.78223, -0.816168, 6.030965], [7.230648, 2.98677, 6.03107], [9.406642, 1.358899, 5.780288], [3.522255, 2.417821, 6.03107], [2.970673, 6.220759, 6.030965], [2.723918, 0.01762, 15.793327], [8.028985, 5.386971, 15.793327], [5.371849, -0.013882, 15.793569], [5.376452, 2.702296, 15.539952], [5.381056, 5.418473, 15.793569], [4.059049, 1.373876, 17.625052], [6.720417, -1.338533, 17.609064], [4.032486, 6.743124, 17.609064], [6.693854, 4.030715, 17.625052], [4.033055, -1.327895, 17.649338], [5.376452, 2.702296, 0.015311], [5.357993, 5.352801, 0.015311], [2.680521, 0.028195, 0.015311], [8.072384, 5.376397, 0.015311], [5.394911, 0.05179, 0.015311], [6.693854, 4.030715, 1.908854], [4.033055, -1.327895, 1.884567], [4.059049, 1.373876, 1.908854], [6.720417, -1.338533, 1.924841], [4.032486, 6.743124, 1.924841], [8.028985, 5.386971, 3.740578], [5.371849, -0.013882, 3.740336], [8.063245, -2.671292, 3.999972], [5.381056, 5.418473, 3.740336], [2.723918, 0.01762, 3.740578], [5.660926, 0.8481, 13.502835], [5.091979, 4.556492, 13.502835], [1.857989, 0.296518, 13.50294], [4.033055, -1.327895, 13.753618], [8.894916, 5.108073, 13.50294], [4.84822, 6.470581, 11.681145], [6.980928, 4.862275, 11.681004], [3.771977, 0.542317, 11.681004], [5.904684, -1.06599, 11.681145], [8.063245, -2.671292, 11.642769], [4.033055, -1.327895, 9.766952], [8.851881, 5.11746, 9.766952], [5.648902, 0.804471, 9.766952], [5.104003, 4.60012, 9.766952], [1.901023, 0.287131, 9.766952], [5.904684, -1.06599, 7.852761], [5.376452, 2.702296, 7.890658], [4.84822, 6.470581, 7.852761], [6.980928, 4.862275, 7.852902], [3.771977, 0.542317, 7.852902], [5.091979, 4.556492, 6.03107], [1.857989, 0.296518, 6.030965], [4.033055, -1.327895, 5.780288], [8.894916, 5.108073, 6.030965], [5.660926, 0.8481, 6.03107]]}, "relaxed_by_dft_angstrom": {"symbols": ["Rh", "Rh", "Rh", "Rh", "Rh", "Rh", "Rh", "Rh", "Rh", "Rh", "Rh", "Rh", "Rh", "Rh", "Rh", "Rh", "Rh", "Rh", "Rh", "Rh", "Rh", "Rh", "Rh", "Rh", "Rh", "Rh", "Rh", "Rh", "Rh", "Rh", "Rh", "Rh", "Rh", "Rh", "Rh", "Rh", "Rh", "Rh", "Rh", "Rh", "Rh", "Rh", "Rh", "Rh", "Rh", "Rh", "Rh", "Rh", "Rh", "Rh", "Rh", "Rh", "Rh", "Rh", "Rh", "Rh", "Rh", "Rh", "Rh", "Rh", "Co", "Rh", "Rh", "Rh", "Rh", "Rh", "Rh", "Rh", "Rh", "Rh", "Rh", "Rh", "Rh", "Rh", "Rh", "Rh", "Rh", "Rh", "Rh", "Rh", "Rh", "Rh", "Rh", "Rh", "Rh", "Rh", "Rh", "Rh", "Rh", "Rh", "Rh", "Rh", "Rh", "Rh", "Rh", "Rh", "Rh", "Rh", "Rh", "Rh"], "cell": [[8.060381, -2.686794, 0.0], [2.686794, 8.060381, 0.0], [0.0, 0.0, 19.503282]], "positions": [[8.093672, 2.697906, 15.793046], [2.659232, 2.706685, 15.793046], [2.690789, 5.355514, 15.78877], [8.063246, -2.671292, 15.538664], [8.062115, 0.049077, 15.78877], [9.419228, 4.043917, 17.608068], [4.048087, 4.022065, 17.621036], [6.704817, 1.382526, 17.621036], [1.333676, 1.360674, 17.608068], [1.346262, 4.045693, 17.648642], [0.002864, 0.015502, 0.015312], [8.040291, 0.007918, 0.015312], [8.030445, 2.718485, 0.015312], [2.722459, 2.686106, 0.015312], [2.712613, 5.396674, 0.015312], [1.333676, 1.360674, 1.925837], [1.346262, 4.045693, 1.885263], [9.419228, 4.043917, 1.925837], [4.048087, 4.022065, 1.912869], [6.704817, 1.382526, 1.912869], [2.659232, 2.706685, 3.740859], [2.690789, 5.355514, 3.745135], [5.376452, 2.702296, 3.988221], [8.062115, 0.049077, 3.745135], [8.093672, 2.697906, 3.740859], [2.968827, 6.219865, 13.501378], [7.784077, -0.815274, 13.501378], [7.232344, 2.986629, 13.503528], [9.406642, 1.358899, 13.749637], [3.52056, 2.417963, 13.503528], [7.535901, 1.098678, 11.680446], [1.608001, 2.173299, 11.680321], [9.144903, 3.231292, 11.680321], [3.217003, 4.305914, 11.680446], [5.376452, 2.702296, 11.646401], [9.406642, 1.358899, 9.766953], [3.479656, 2.429807, 9.766953], [2.961806, 6.177148, 9.766953], [7.791098, -0.772557, 9.766953], [7.273248, 2.974784, 9.766953], [3.217003, 4.305914, 7.853459], [8.063246, -2.671292, 7.891541], [7.535901, 1.098678, 7.853459], [1.608001, 2.173299, 7.853584], [9.144903, 3.231292, 7.853584], [7.784077, -0.815274, 6.032527], [7.232344, 2.986629, 6.030377], [9.406642, 1.358899, 5.784268], [3.52056, 2.417963, 6.030377], [2.968827, 6.219865, 6.032527], [2.723234, 0.016633, 15.78877], [8.02967, 5.387958, 15.78877], [5.372063, -0.014925, 15.793046], [5.376452, 2.702296, 15.545684], [5.380841, 5.419516, 15.793046], [4.056683, 1.373931, 17.621036], [6.718074, -1.34048, 17.608068], [4.03483, 6.745071, 17.608068], [6.696221, 4.03066, 17.621036], [4.033055, -1.327895, 17.648642], [5.376452, 2.702296, 0.015312], [5.360263, 5.356289, 0.015312], [2.682074, 0.038457, 0.015312], [8.07083, 5.366135, 0.015312], [5.392641, 0.048303, 0.015312], [6.696221, 4.03066, 1.912869], [4.033055, -1.327895, 1.885263], [4.056683, 1.373931, 1.912869], [6.718074, -1.34048, 1.925837], [4.03483, 6.745071, 1.925837], [8.02967, 5.387958, 3.745135], [5.372063, -0.014925, 3.740859], [8.063246, -2.671292, 3.995241], [5.380841, 5.419516, 3.740859], [2.723234, 0.016633, 3.745135], [5.660785, 0.846404, 13.503528], [5.092119, 4.558187, 13.503528], [1.858883, 0.294671, 13.501378], [4.033055, -1.327895, 13.749637], [8.894021, 5.10992, 13.501378], [4.847456, 6.470747, 11.680321], [6.98007, 4.861744, 11.680446], [3.772834, 0.542847, 11.680446], [5.905448, -1.066155, 11.680321], [8.063246, -2.671292, 11.642364], [4.033055, -1.327895, 9.766953], [8.851304, 5.116942, 9.766953], [5.648941, 0.805499, 9.766953], [5.103963, 4.599092, 9.766953], [1.9016, 0.28765, 9.766953], [5.905448, -1.066155, 7.853584], [5.376452, 2.702296, 7.887504], [4.847456, 6.470747, 7.853584], [6.98007, 4.861744, 7.853459], [3.772834, 0.542847, 7.853459], [5.092119, 4.558187, 6.030377], [1.858883, 0.294671, 6.032527], [4.033055, -1.327895, 5.784268], [8.894021, 5.10992, 6.032527], [5.660785, 0.846404, 6.030377]]}}], "run_times": ["r²SCAN equation of state in the DFT code (1 atoms): 7 s on 16 vCPUs (AMD EPYC).", "vibrations with the learned potential PET-OMat (108 atoms): 112 s on 16 vCPUs (AMD EPYC).", "search for sites, and vibrations, with the learned potential PET-OMat, 4 runs (88 to 108 atoms): 81 to 229 s each on 16 vCPUs (AMD EPYC).", "r²SCAN relaxation, 5 runs (88 to 108 atoms): 40 to 471 s each on 16 vCPUs (AMD EPYC, Intel Xeon).", "r²SCAN relaxation, 10 runs (88 to 108 atoms): 375 to 1,874 s each on 60 vCPUs (AMD EPYC).", "search for the boundary's structure with the learned potential PET-OMat, 3 runs (88 to 100 atoms): 59 to 96 s each on 16 vCPUs (AMD EPYC)."]}